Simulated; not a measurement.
{"series": "the As vacancy in a stack of Al₀.₂₅Ga₀.₇₅As on GaAs(001), by its depth at interface 1, the (001) interface of GaAs under Al₀.₂₅Ga₀.₇₅As", "what_changes": "its depth, and with it the local bonds and strain, and the potential of any built-in field, which in a glass is an accident of this small cell", "about": "These values are gathered from the members' own records, and the series may have further members that aren't given here. A pair of members is compared in the methods that have both. The methods disagree on it if two put it in opposite orders, each by more than any stated margin, and it's otherwise too close to tell if one is within that margin. Signs are counted likewise. A percentage is null where the mean size is within the margin. Agreement between methods doesn't show that they're right.", "quantities": [{"quantity": "the level +3/+2, in eV over the valence edge of GaAs", "methods_and_checks": ["Plane-wave PAW DFT, with waves that fade out about a cutoff of 510 eV and end at 561, the one k-point (¼, ¼, ¼) and 0.01 eV of Gaussian smearing. The meta-GGA r²SCAN and the screened hybrid HSE06 each relaxed all the atoms, at a fixed lattice. Each cell is a periodic stack of 200 to 350 atoms or so, and a charge's images are corrected for in a model of layered dielectrics. Each charge has the lowest form that a search found near that site with the charge kept at the defect. Where a level lies outside the stack's gap, one of its charges is only metastable, and may lie several eV over a form that gives its carrier to the bands. A layer's band edges are calculated apart, in the same functional on a k-mesh, and lined up by the potential at its inner atoms. They are the bulk material's, and lack a thin layer's confinement, though a monolayer's are those of the lone sheet. A crystal's have r²SCAN's shift from spin–orbit coupling, which nothing else has, and a glass's lie in the tails of its bands. Against 10 measured levels of dangling bonds at Si and SiC under SiO₂, HSE06 was 0.58 eV off on average (28% of the gap). That failed our check, as it did no better between like cases than predicting no change. On Si its +1/0 levels were on average 0.31 eV too low (28%), and its 0/−1 levels 0.13 eV too high (12%). On SiC those of a C adatom over a second-layer C, which may not be the measured centre, were 2.01 eV too high (62%). Against 46 measured levels of main-group defects in bulk crystals, placed in the middle of such stacks' channels, HSE06 gave a value for 43, and was 0.13 eV off on average (7% of the gap). That missed our marks, but beat predicting no change between like cases. Against 24 measured levels of transition metals placed likewise, HSE06 was 0.18 eV off on average (13% of the gap). That passed our check. Against 7 measured valence offsets of heterojunctions, HSE06 was 0.12 eV off on average (23% of their size). That missed our marks, but beat predicting no change between like cases. HSE06's isotropic hyperfine couplings were a median of 22% from 9 measured ones. That missed our marks, but beat predicting no change between like cases."], "members": [{"member": "9.2 Å into the GaAs from interface 1, the (001) interface of GaAs under Al₀.₂₅Ga₀.₇₅As (at As49, which was bonded to four Ga)", "note": "In HSE06 these two charges are never the lowest together. In HSE06's charge −2 and −3 a neighbouring Ga has moved into the vacant site and left its own, which makes another defect. So a level between such a charge and another joins two different defects. A cell of twice the area moves HSE06's energy of charge −2 by +0.25 eV and −3 by +0.22 eV, so the values aren't converged to better than that.", "HSE06": 0.09, "HISS": 0.27, "TASK": -0.05, "r²SCAN": -0.16}, {"member": "6.4 Å into the GaAs from interface 1, the (001) interface of GaAs under Al₀.₂₅Ga₀.₇₅As (at As65, which was bonded to four Ga)", "note": "In HSE06 these two charges are never the lowest together. In HSE06's charge −2 and −3 a neighbouring Ga has moved into the vacant site and left its own, which makes another defect. So a level between such a charge and another joins two different defects. In charge 0 the atoms ended in different forms in HSE06 and r²SCAN, so part of their difference is one of structure. A cell of twice the area moves HSE06's energy of charge −2 by +0.25 eV and −3 by +0.22 eV, so the values aren't converged to better than that.", "HSE06": 0.09, "HISS": 0.27, "TASK": -0.05, "r²SCAN": -0.16}, {"member": "3.5 Å into the GaAs from interface 1, the (001) interface of GaAs under Al₀.₂₅Ga₀.₇₅As (at As82, which was bonded to four Ga)", "note": "In HSE06 these two charges are never the lowest together. In HSE06's charge −2 and −3 a neighbouring Ga has moved into the vacant site and left its own, which makes another defect. So a level between such a charge and another joins two different defects. A cell of twice the area moves HSE06's energy of charge −2 by +0.25 eV and −3 by +0.22 eV, so the values aren't converged to better than that.", "HSE06": 0.09, "HISS": 0.27, "TASK": -0.06, "r²SCAN": -0.16}, {"member": "0.7 Å into the GaAs from interface 1, the (001) interface of GaAs under Al₀.₂₅Ga₀.₇₅As (at As97, which was bonded to four Ga)", "note": "In HSE06 these two charges are never the lowest together. In HSE06's charge −2 and −3 a neighbouring Ga has moved into the vacant site and left its own, which makes another defect. So a level between such a charge and another joins two different defects. A cell of twice the area moves HSE06's energy of charge −2 by +0.24 eV and −3 by +0.21 eV, so the values aren't converged to better than that.", "HSE06": 0.08, "HISS": 0.26, "TASK": -0.07, "r²SCAN": -0.17}, {"member": "2.1 Å into the Al₀.₂₅Ga₀.₇₅As from interface 1, the (001) interface of GaAs under Al₀.₂₅Ga₀.₇₅As (at As114, which was bonded to three Ga and one Al)", "note": "In HSE06 these two charges are never the lowest together. A cell of twice the area moves HSE06's energy of charge −1 by +0.25 eV, −2 by +0.18 eV and −3 by +0.17 eV, so the values aren't converged to better than that.", "HSE06": 0.03, "HISS": 0.21, "TASK": -0.1, "r²SCAN": -0.22}, {"member": "5.0 Å into the Al₀.₂₅Ga₀.₇₅As from interface 1, the (001) interface of GaAs under Al₀.₂₅Ga₀.₇₅As (at As129, which was bonded to three Ga and one Al)", "note": "In HSE06 these two charges are never the lowest together. In HSE06's charge −3 a neighbouring Ga has moved into the vacant site and left its own, which makes another defect. So a level between such a charge and another joins two different defects. In charge −2 the atoms ended in different forms in HSE06 and r²SCAN, so part of their difference is one of structure. A cell of twice the area moves HSE06's energy of charge −3 by +0.20 eV, so the values aren't converged to better than that.", "HSE06": 0.03, "HISS": 0.21, "TASK": -0.1, "r²SCAN": -0.22}, {"member": "7.8 Å into the Al₀.₂₅Ga₀.₇₅As from interface 2, the (001) interface of Al₀.₂₅Ga₀.₇₅As under GaAs (at As146, which was bonded to three Ga and one Al)", "note": "In HSE06 these two charges are never the lowest together. Its own record counts from the other face of GaAs, whose edge differs by +0.01 eV in HSE06. In charge −1 the atoms ended in different forms in HSE06 and r²SCAN, so part of their difference is one of structure. A cell of twice the area moves HSE06's energy of charge −2 by +0.17 eV and −3 by +0.16 eV, so the values aren't converged to better than that.", "HSE06": 0.03, "HISS": 0.2, "TASK": -0.11, "r²SCAN": -0.22}], "agreement": {"margin": 0.05, "HISS against HSE06": {"on_each_member's_sign": {"agree": 4, "disagree": 0, "too_close_to_tell": 3}, "on_each_pair's_order": {"agree": 9, "disagree": 0, "too_close_to_tell": 12}, "mean_difference": 0.179, "mean_absolute_difference_as_percent_of_the_mean_size": 284.1, "mean_absolute_difference_in_changes_between_members_as_percent_of_their_mean_size": null}, "TASK against HSE06": {"on_each_member's_sign": {"agree": 0, "disagree": 2, "too_close_to_tell": 5}, "on_each_pair's_order": {"agree": 2, "disagree": 0, "too_close_to_tell": 19}, "mean_difference": -0.14, "mean_absolute_difference_as_percent_of_the_mean_size": 222.7, "mean_absolute_difference_in_changes_between_members_as_percent_of_their_mean_size": null}, "r²SCAN against HSE06": {"on_each_member's_sign": {"agree": 0, "disagree": 4, "too_close_to_tell": 3}, "on_each_pair's_order": {"agree": 9, "disagree": 0, "too_close_to_tell": 12}, "mean_difference": -0.25, "mean_absolute_difference_as_percent_of_the_mean_size": 397.7, "mean_absolute_difference_in_changes_between_members_as_percent_of_their_mean_size": null}}}, {"quantity": "the level +3/+1, in eV over the valence edge of GaAs", "methods_and_checks": ["Plane-wave PAW DFT, with waves that fade out about a cutoff of 510 eV and end at 561, the one k-point (¼, ¼, ¼) and 0.01 eV of Gaussian smearing. The meta-GGA r²SCAN and the screened hybrid HSE06 each relaxed all the atoms, at a fixed lattice. Each cell is a periodic stack of 200 to 350 atoms or so, and a charge's images are corrected for in a model of layered dielectrics. Each charge has the lowest form that a search found near that site with the charge kept at the defect. Where a level lies outside the stack's gap, one of its charges is only metastable, and may lie several eV over a form that gives its carrier to the bands. A layer's band edges are calculated apart, in the same functional on a k-mesh, and lined up by the potential at its inner atoms. They are the bulk material's, and lack a thin layer's confinement, though a monolayer's are those of the lone sheet. A crystal's have r²SCAN's shift from spin–orbit coupling, which nothing else has, and a glass's lie in the tails of its bands. Against 10 measured levels of dangling bonds at Si and SiC under SiO₂, HSE06 was 0.58 eV off on average (28% of the gap). That failed our check, as it did no better between like cases than predicting no change. On Si its +1/0 levels were on average 0.31 eV too low (28%), and its 0/−1 levels 0.13 eV too high (12%). On SiC those of a C adatom over a second-layer C, which may not be the measured centre, were 2.01 eV too high (62%). Against 46 measured levels of main-group defects in bulk crystals, placed in the middle of such stacks' channels, HSE06 gave a value for 43, and was 0.13 eV off on average (7% of the gap). That missed our marks, but beat predicting no change between like cases. Against 24 measured levels of transition metals placed likewise, HSE06 was 0.18 eV off on average (13% of the gap). That passed our check. Against 7 measured valence offsets of heterojunctions, HSE06 was 0.12 eV off on average (23% of their size). That missed our marks, but beat predicting no change between like cases. HSE06's isotropic hyperfine couplings were a median of 22% from 9 measured ones. That missed our marks, but beat predicting no change between like cases."], "members": [{"member": "9.2 Å into the GaAs from interface 1, the (001) interface of GaAs under Al₀.₂₅Ga₀.₇₅As (at As49, which was bonded to four Ga)", "note": "In HSE06's charge −2 and −3 a neighbouring Ga has moved into the vacant site and left its own, which makes another defect. So a level between such a charge and another joins two different defects. A cell of twice the area moves HSE06's energy of charge −2 by +0.25 eV and −3 by +0.22 eV, so the values aren't converged to better than that.", "HSE06": -0.07, "HISS": 0.17, "TASK": -0.22, "r²SCAN": -0.28}, {"member": "6.4 Å into the GaAs from interface 1, the (001) interface of GaAs under Al₀.₂₅Ga₀.₇₅As (at As65, which was bonded to four Ga)", "note": "In HSE06's charge −2 and −3 a neighbouring Ga has moved into the vacant site and left its own, which makes another defect. So a level between such a charge and another joins two different defects. In charge 0 the atoms ended in different forms in HSE06 and r²SCAN, so part of their difference is one of structure. A cell of twice the area moves HSE06's energy of charge −2 by +0.25 eV and −3 by +0.22 eV, so the values aren't converged to better than that.", "HSE06": -0.07, "HISS": 0.17, "TASK": -0.22, "r²SCAN": -0.28}, {"member": "3.5 Å into the GaAs from interface 1, the (001) interface of GaAs under Al₀.₂₅Ga₀.₇₅As (at As82, which was bonded to four Ga)", "note": "In HSE06's charge −2 and −3 a neighbouring Ga has moved into the vacant site and left its own, which makes another defect. So a level between such a charge and another joins two different defects. A cell of twice the area moves HSE06's energy of charge −2 by +0.25 eV and −3 by +0.22 eV, so the values aren't converged to better than that.", "HSE06": -0.07, "HISS": 0.17, "TASK": -0.22, "r²SCAN": -0.28}, {"member": "0.7 Å into the GaAs from interface 1, the (001) interface of GaAs under Al₀.₂₅Ga₀.₇₅As (at As97, which was bonded to four Ga)", "note": "In HSE06's charge −2 and −3 a neighbouring Ga has moved into the vacant site and left its own, which makes another defect. So a level between such a charge and another joins two different defects. A cell of twice the area moves HSE06's energy of charge −2 by +0.24 eV and −3 by +0.21 eV, so the values aren't converged to better than that.", "HSE06": -0.08, "HISS": 0.16, "TASK": -0.23, "r²SCAN": -0.29}, {"member": "2.1 Å into the Al₀.₂₅Ga₀.₇₅As from interface 1, the (001) interface of GaAs under Al₀.₂₅Ga₀.₇₅As (at As114, which was bonded to three Ga and one Al)", "note": "A cell of twice the area moves HSE06's energy of charge −1 by +0.25 eV, −2 by +0.18 eV and −3 by +0.17 eV, so the values aren't converged to better than that.", "HSE06": -0.13, "HISS": 0.1, "TASK": -0.3, "r²SCAN": -0.33}, {"member": "5.0 Å into the Al₀.₂₅Ga₀.₇₅As from interface 1, the (001) interface of GaAs under Al₀.₂₅Ga₀.₇₅As (at As129, which was bonded to three Ga and one Al)", "note": "In HSE06's charge −3 a neighbouring Ga has moved into the vacant site and left its own, which makes another defect. So a level between such a charge and another joins two different defects. In charge −2 the atoms ended in different forms in HSE06 and r²SCAN, so part of their difference is one of structure. A cell of twice the area moves HSE06's energy of charge −3 by +0.20 eV, so the values aren't converged to better than that.", "HSE06": -0.15, "HISS": 0.09, "TASK": -0.31, "r²SCAN": -0.35}, {"member": "7.8 Å into the Al₀.₂₅Ga₀.₇₅As from interface 2, the (001) interface of Al₀.₂₅Ga₀.₇₅As under GaAs (at As146, which was bonded to three Ga and one Al)", "note": "Its own record counts from the other face of GaAs, whose edge differs by +0.01 eV in HSE06. In charge −1 the atoms ended in different forms in HSE06 and r²SCAN, so part of their difference is one of structure. A cell of twice the area moves HSE06's energy of charge −2 by +0.17 eV and −3 by +0.16 eV, so the values aren't converged to better than that.", "HSE06": -0.14, "HISS": 0.1, "TASK": -0.3, "r²SCAN": -0.34}], "agreement": {"margin": 0.05, "HISS against HSE06": {"on_each_member's_sign": {"agree": 0, "disagree": 7}, "on_each_pair's_order": {"agree": 11, "disagree": 0, "too_close_to_tell": 10}, "mean_difference": 0.239, "mean_absolute_difference_as_percent_of_the_mean_size": 235.2, "mean_absolute_difference_in_changes_between_members_as_percent_of_their_mean_size": null}, "TASK against HSE06": {"on_each_member's_sign": {"agree": 7, "disagree": 0}, "on_each_pair's_order": {"agree": 11, "disagree": 0, "too_close_to_tell": 10}, "mean_difference": -0.156, "mean_absolute_difference_as_percent_of_the_mean_size": 153.5, "mean_absolute_difference_in_changes_between_members_as_percent_of_their_mean_size": null}, "r²SCAN against HSE06": {"on_each_member's_sign": {"agree": 7, "disagree": 0}, "on_each_pair's_order": {"agree": 7, "disagree": 0, "too_close_to_tell": 14}, "mean_difference": -0.206, "mean_absolute_difference_as_percent_of_the_mean_size": 202.8, "mean_absolute_difference_in_changes_between_members_as_percent_of_their_mean_size": null}}}, {"quantity": "the level +2/+1, in eV over the valence edge of GaAs", "methods_and_checks": ["Plane-wave PAW DFT, with waves that fade out about a cutoff of 510 eV and end at 561, the one k-point (¼, ¼, ¼) and 0.01 eV of Gaussian smearing. The meta-GGA r²SCAN and the screened hybrid HSE06 each relaxed all the atoms, at a fixed lattice. Each cell is a periodic stack of 200 to 350 atoms or so, and a charge's images are corrected for in a model of layered dielectrics. Each charge has the lowest form that a search found near that site with the charge kept at the defect. Where a level lies outside the stack's gap, one of its charges is only metastable, and may lie several eV over a form that gives its carrier to the bands. A layer's band edges are calculated apart, in the same functional on a k-mesh, and lined up by the potential at its inner atoms. They are the bulk material's, and lack a thin layer's confinement, though a monolayer's are those of the lone sheet. A crystal's have r²SCAN's shift from spin–orbit coupling, which nothing else has, and a glass's lie in the tails of its bands. Against 10 measured levels of dangling bonds at Si and SiC under SiO₂, HSE06 was 0.58 eV off on average (28% of the gap). That failed our check, as it did no better between like cases than predicting no change. On Si its +1/0 levels were on average 0.31 eV too low (28%), and its 0/−1 levels 0.13 eV too high (12%). On SiC those of a C adatom over a second-layer C, which may not be the measured centre, were 2.01 eV too high (62%). Against 46 measured levels of main-group defects in bulk crystals, placed in the middle of such stacks' channels, HSE06 gave a value for 43, and was 0.13 eV off on average (7% of the gap). That missed our marks, but beat predicting no change between like cases. Against 24 measured levels of transition metals placed likewise, HSE06 was 0.18 eV off on average (13% of the gap). That passed our check. Against 7 measured valence offsets of heterojunctions, HSE06 was 0.12 eV off on average (23% of their size). That missed our marks, but beat predicting no change between like cases. HSE06's isotropic hyperfine couplings were a median of 22% from 9 measured ones. That missed our marks, but beat predicting no change between like cases."], "members": [{"member": "9.2 Å into the GaAs from interface 1, the (001) interface of GaAs under Al₀.₂₅Ga₀.₇₅As (at As49, which was bonded to four Ga)", "note": "In HSE06 these two charges are never the lowest together. In HSE06's charge −2 and −3 a neighbouring Ga has moved into the vacant site and left its own, which makes another defect. So a level between such a charge and another joins two different defects. A cell of twice the area moves HSE06's energy of charge −2 by +0.25 eV and −3 by +0.22 eV, so the values aren't converged to better than that.", "HSE06": -0.23, "HISS": 0.07, "TASK": -0.38, "r²SCAN": -0.4}, {"member": "6.4 Å into the GaAs from interface 1, the (001) interface of GaAs under Al₀.₂₅Ga₀.₇₅As (at As65, which was bonded to four Ga)", "note": "In HSE06 these two charges are never the lowest together. In HSE06's charge −2 and −3 a neighbouring Ga has moved into the vacant site and left its own, which makes another defect. So a level between such a charge and another joins two different defects. In charge 0 the atoms ended in different forms in HSE06 and r²SCAN, so part of their difference is one of structure. A cell of twice the area moves HSE06's energy of charge −2 by +0.25 eV and −3 by +0.22 eV, so the values aren't converged to better than that.", "HSE06": -0.23, "HISS": 0.07, "TASK": -0.39, "r²SCAN": -0.4}, {"member": "3.5 Å into the GaAs from interface 1, the (001) interface of GaAs under Al₀.₂₅Ga₀.₇₅As (at As82, which was bonded to four Ga)", "note": "In HSE06 these two charges are never the lowest together. In HSE06's charge −2 and −3 a neighbouring Ga has moved into the vacant site and left its own, which makes another defect. So a level between such a charge and another joins two different defects. A cell of twice the area moves HSE06's energy of charge −2 by +0.25 eV and −3 by +0.22 eV, so the values aren't converged to better than that.", "HSE06": -0.23, "HISS": 0.07, "TASK": -0.39, "r²SCAN": -0.4}, {"member": "0.7 Å into the GaAs from interface 1, the (001) interface of GaAs under Al₀.₂₅Ga₀.₇₅As (at As97, which was bonded to four Ga)", "note": "In HSE06 these two charges are never the lowest together. In HSE06's charge −2 and −3 a neighbouring Ga has moved into the vacant site and left its own, which makes another defect. So a level between such a charge and another joins two different defects. A cell of twice the area moves HSE06's energy of charge −2 by +0.24 eV and −3 by +0.21 eV, so the values aren't converged to better than that.", "HSE06": -0.24, "HISS": 0.06, "TASK": -0.4, "r²SCAN": -0.41}, {"member": "2.1 Å into the Al₀.₂₅Ga₀.₇₅As from interface 1, the (001) interface of GaAs under Al₀.₂₅Ga₀.₇₅As (at As114, which was bonded to three Ga and one Al)", "note": "In HSE06 these two charges are never the lowest together. A cell of twice the area moves HSE06's energy of charge −1 by +0.25 eV, −2 by +0.18 eV and −3 by +0.17 eV, so the values aren't converged to better than that.", "HSE06": -0.3, "HISS": 0.0, "TASK": -0.49, "r²SCAN": -0.45}, {"member": "5.0 Å into the Al₀.₂₅Ga₀.₇₅As from interface 1, the (001) interface of GaAs under Al₀.₂₅Ga₀.₇₅As (at As129, which was bonded to three Ga and one Al)", "note": "In HSE06 these two charges are never the lowest together. In HSE06's charge −3 a neighbouring Ga has moved into the vacant site and left its own, which makes another defect. So a level between such a charge and another joins two different defects. In charge −2 the atoms ended in different forms in HSE06 and r²SCAN, so part of their difference is one of structure. A cell of twice the area moves HSE06's energy of charge −3 by +0.20 eV, so the values aren't converged to better than that.", "HSE06": -0.33, "HISS": -0.04, "TASK": -0.52, "r²SCAN": -0.48}, {"member": "7.8 Å into the Al₀.₂₅Ga₀.₇₅As from interface 2, the (001) interface of Al₀.₂₅Ga₀.₇₅As under GaAs (at As146, which was bonded to three Ga and one Al)", "note": "In HSE06 these two charges are never the lowest together. Its own record counts from the other face of GaAs, whose edge differs by +0.01 eV in HSE06. In charge −1 the atoms ended in different forms in HSE06 and r²SCAN, so part of their difference is one of structure. A cell of twice the area moves HSE06's energy of charge −2 by +0.17 eV and −3 by +0.16 eV, so the values aren't converged to better than that.", "HSE06": -0.3, "HISS": -0.01, "TASK": -0.5, "r²SCAN": -0.46}], "agreement": {"margin": 0.05, "HISS against HSE06": {"on_each_member's_sign": {"agree": 0, "disagree": 4, "too_close_to_tell": 3}, "on_each_pair's_order": {"agree": 12, "disagree": 0, "too_close_to_tell": 9}, "mean_difference": 0.297, "mean_absolute_difference_as_percent_of_the_mean_size": 111.8, "mean_absolute_difference_in_changes_between_members_as_percent_of_their_mean_size": null}, "TASK against HSE06": {"on_each_member's_sign": {"agree": 7, "disagree": 0}, "on_each_pair's_order": {"agree": 12, "disagree": 0, "too_close_to_tell": 9}, "mean_difference": -0.173, "mean_absolute_difference_as_percent_of_the_mean_size": 65.1, "mean_absolute_difference_in_changes_between_members_as_percent_of_their_mean_size": null}, "r²SCAN against HSE06": {"on_each_member's_sign": {"agree": 7, "disagree": 0}, "on_each_pair's_order": {"agree": 7, "disagree": 0, "too_close_to_tell": 14}, "mean_difference": -0.163, "mean_absolute_difference_as_percent_of_the_mean_size": 61.3, "mean_absolute_difference_in_changes_between_members_as_percent_of_their_mean_size": null}}}, {"quantity": "the level +1/0, in eV over the valence edge of GaAs", "methods_and_checks": ["Plane-wave PAW DFT, with waves that fade out about a cutoff of 510 eV and end at 561, the one k-point (¼, ¼, ¼) and 0.01 eV of Gaussian smearing. The meta-GGA r²SCAN and the screened hybrid HSE06 each relaxed all the atoms, at a fixed lattice. Each cell is a periodic stack of 200 to 350 atoms or so, and a charge's images are corrected for in a model of layered dielectrics. Each charge has the lowest form that a search found near that site with the charge kept at the defect. Where a level lies outside the stack's gap, one of its charges is only metastable, and may lie several eV over a form that gives its carrier to the bands. A layer's band edges are calculated apart, in the same functional on a k-mesh, and lined up by the potential at its inner atoms. They are the bulk material's, and lack a thin layer's confinement, though a monolayer's are those of the lone sheet. A crystal's have r²SCAN's shift from spin–orbit coupling, which nothing else has, and a glass's lie in the tails of its bands. Against 10 measured levels of dangling bonds at Si and SiC under SiO₂, HSE06 was 0.58 eV off on average (28% of the gap). That failed our check, as it did no better between like cases than predicting no change. On Si its +1/0 levels were on average 0.31 eV too low (28%), and its 0/−1 levels 0.13 eV too high (12%). On SiC those of a C adatom over a second-layer C, which may not be the measured centre, were 2.01 eV too high (62%). Against 46 measured levels of main-group defects in bulk crystals, placed in the middle of such stacks' channels, HSE06 gave a value for 43, and was 0.13 eV off on average (7% of the gap). That missed our marks, but beat predicting no change between like cases. Against 24 measured levels of transition metals placed likewise, HSE06 was 0.18 eV off on average (13% of the gap). That passed our check. Against 7 measured valence offsets of heterojunctions, HSE06 was 0.12 eV off on average (23% of their size). That missed our marks, but beat predicting no change between like cases. HSE06's isotropic hyperfine couplings were a median of 22% from 9 measured ones. That missed our marks, but beat predicting no change between like cases."], "members": [{"member": "9.2 Å into the GaAs from interface 1, the (001) interface of GaAs under Al₀.₂₅Ga₀.₇₅As (at As49, which was bonded to four Ga)", "note": "In HSE06 these two charges are never the lowest together. In HSE06's charge −2 and −3 a neighbouring Ga has moved into the vacant site and left its own, which makes another defect. So a level between such a charge and another joins two different defects. A cell of twice the area moves HSE06's energy of charge −2 by +0.25 eV and −3 by +0.22 eV, so the values aren't converged to better than that.", "HSE06": 0.75, "HISS": 1.01, "TASK": 0.68, "r²SCAN": 0.48}, {"member": "6.4 Å into the GaAs from interface 1, the (001) interface of GaAs under Al₀.₂₅Ga₀.₇₅As (at As65, which was bonded to four Ga)", "note": "In HSE06 these two charges are never the lowest together. In HSE06's charge −2 and −3 a neighbouring Ga has moved into the vacant site and left its own, which makes another defect. So a level between such a charge and another joins two different defects. In charge 0 the atoms ended in different forms in HSE06 and r²SCAN, so part of their difference is one of structure. A cell of twice the area moves HSE06's energy of charge −2 by +0.25 eV and −3 by +0.22 eV, so the values aren't converged to better than that.", "HSE06": 0.75, "HISS": 1.01, "TASK": 0.68, "r²SCAN": 0.48}, {"member": "3.5 Å into the GaAs from interface 1, the (001) interface of GaAs under Al₀.₂₅Ga₀.₇₅As (at As82, which was bonded to four Ga)", "note": "In HSE06 these two charges are never the lowest together. In HSE06's charge −2 and −3 a neighbouring Ga has moved into the vacant site and left its own, which makes another defect. So a level between such a charge and another joins two different defects. A cell of twice the area moves HSE06's energy of charge −2 by +0.25 eV and −3 by +0.22 eV, so the values aren't converged to better than that.", "HSE06": 0.75, "HISS": 1.01, "TASK": 0.68, "r²SCAN": 0.48}, {"member": "0.7 Å into the GaAs from interface 1, the (001) interface of GaAs under Al₀.₂₅Ga₀.₇₅As (at As97, which was bonded to four Ga)", "note": "In HSE06 these two charges are never the lowest together. In HSE06's charge −2 and −3 a neighbouring Ga has moved into the vacant site and left its own, which makes another defect. So a level between such a charge and another joins two different defects. A cell of twice the area moves HSE06's energy of charge −2 by +0.24 eV and −3 by +0.21 eV, so the values aren't converged to better than that.", "HSE06": 0.75, "HISS": 1.0, "TASK": 0.67, "r²SCAN": 0.48}, {"member": "2.1 Å into the Al₀.₂₅Ga₀.₇₅As from interface 1, the (001) interface of GaAs under Al₀.₂₅Ga₀.₇₅As (at As114, which was bonded to three Ga and one Al)", "note": "In HSE06 these two charges are never the lowest together. A cell of twice the area moves HSE06's energy of charge −1 by +0.25 eV, −2 by +0.18 eV and −3 by +0.17 eV, so the values aren't converged to better than that.", "HSE06": 0.68, "HISS": 0.95, "TASK": 0.6, "r²SCAN": 0.41}, {"member": "5.0 Å into the Al₀.₂₅Ga₀.₇₅As from interface 1, the (001) interface of GaAs under Al₀.₂₅Ga₀.₇₅As (at As129, which was bonded to three Ga and one Al)", "note": "In HSE06 these two charges are never the lowest together. In HSE06's charge −3 a neighbouring Ga has moved into the vacant site and left its own, which makes another defect. So a level between such a charge and another joins two different defects. In charge −2 the atoms ended in different forms in HSE06 and r²SCAN, so part of their difference is one of structure. A cell of twice the area moves HSE06's energy of charge −3 by +0.20 eV, so the values aren't converged to better than that.", "HSE06": 0.74, "HISS": 0.99, "TASK": 0.64, "r²SCAN": 0.48}, {"member": "7.8 Å into the Al₀.₂₅Ga₀.₇₅As from interface 2, the (001) interface of Al₀.₂₅Ga₀.₇₅As under GaAs (at As146, which was bonded to three Ga and one Al)", "note": "In HSE06 these two charges are never the lowest together. Its own record counts from the other face of GaAs, whose edge differs by +0.01 eV in HSE06. In charge −1 the atoms ended in different forms in HSE06 and r²SCAN, so part of their difference is one of structure. A cell of twice the area moves HSE06's energy of charge −2 by +0.17 eV and −3 by +0.16 eV, so the values aren't converged to better than that.", "HSE06": 0.68, "HISS": 0.95, "TASK": 0.6, "r²SCAN": 0.41}], "agreement": {"margin": 0.05, "HISS against HSE06": {"on_each_member's_sign": {"agree": 7, "disagree": 0}, "on_each_pair's_order": {"agree": 6, "disagree": 0, "too_close_to_tell": 15}, "mean_difference": 0.26, "mean_absolute_difference_as_percent_of_the_mean_size": 35.7, "mean_absolute_difference_in_changes_between_members_as_percent_of_their_mean_size": null}, "TASK against HSE06": {"on_each_member's_sign": {"agree": 7, "disagree": 0}, "on_each_pair's_order": {"agree": 8, "disagree": 0, "too_close_to_tell": 13}, "mean_difference": -0.0786, "mean_absolute_difference_as_percent_of_the_mean_size": 10.8, "mean_absolute_difference_in_changes_between_members_as_percent_of_their_mean_size": null}, "r²SCAN against HSE06": {"on_each_member's_sign": {"agree": 7, "disagree": 0}, "on_each_pair's_order": {"agree": 10, "disagree": 0, "too_close_to_tell": 11}, "mean_difference": -0.269, "mean_absolute_difference_as_percent_of_the_mean_size": 36.9, "mean_absolute_difference_in_changes_between_members_as_percent_of_their_mean_size": null}}}, {"quantity": "the level +1/−1, in eV over the valence edge of GaAs", "methods_and_checks": ["Plane-wave PAW DFT, with waves that fade out about a cutoff of 510 eV and end at 561, the one k-point (¼, ¼, ¼) and 0.01 eV of Gaussian smearing. The meta-GGA r²SCAN and the screened hybrid HSE06 each relaxed all the atoms, at a fixed lattice. Each cell is a periodic stack of 200 to 350 atoms or so, and a charge's images are corrected for in a model of layered dielectrics. Each charge has the lowest form that a search found near that site with the charge kept at the defect. Where a level lies outside the stack's gap, one of its charges is only metastable, and may lie several eV over a form that gives its carrier to the bands. A layer's band edges are calculated apart, in the same functional on a k-mesh, and lined up by the potential at its inner atoms. They are the bulk material's, and lack a thin layer's confinement, though a monolayer's are those of the lone sheet. A crystal's have r²SCAN's shift from spin–orbit coupling, which nothing else has, and a glass's lie in the tails of its bands. Against 10 measured levels of dangling bonds at Si and SiC under SiO₂, HSE06 was 0.58 eV off on average (28% of the gap). That failed our check, as it did no better between like cases than predicting no change. On Si its +1/0 levels were on average 0.31 eV too low (28%), and its 0/−1 levels 0.13 eV too high (12%). On SiC those of a C adatom over a second-layer C, which may not be the measured centre, were 2.01 eV too high (62%). Against 46 measured levels of main-group defects in bulk crystals, placed in the middle of such stacks' channels, HSE06 gave a value for 43, and was 0.13 eV off on average (7% of the gap). That missed our marks, but beat predicting no change between like cases. Against 24 measured levels of transition metals placed likewise, HSE06 was 0.18 eV off on average (13% of the gap). That passed our check. Against 7 measured valence offsets of heterojunctions, HSE06 was 0.12 eV off on average (23% of their size). That missed our marks, but beat predicting no change between like cases. HSE06's isotropic hyperfine couplings were a median of 22% from 9 measured ones. That missed our marks, but beat predicting no change between like cases."], "members": [{"member": "9.2 Å into the GaAs from interface 1, the (001) interface of GaAs under Al₀.₂₅Ga₀.₇₅As (at As49, which was bonded to four Ga)", "note": "In HSE06's charge −2 and −3 a neighbouring Ga has moved into the vacant site and left its own, which makes another defect. So a level between such a charge and another joins two different defects. A cell of twice the area moves HSE06's energy of charge −2 by +0.25 eV and −3 by +0.22 eV, so the values aren't converged to better than that.", "HSE06": 0.67, "HISS": 0.96, "TASK": 0.63, "r²SCAN": 0.45}, {"member": "6.4 Å into the GaAs from interface 1, the (001) interface of GaAs under Al₀.₂₅Ga₀.₇₅As (at As65, which was bonded to four Ga)", "note": "In HSE06's charge −2 and −3 a neighbouring Ga has moved into the vacant site and left its own, which makes another defect. So a level between such a charge and another joins two different defects. In charge 0 the atoms ended in different forms in HSE06 and r²SCAN, so part of their difference is one of structure. A cell of twice the area moves HSE06's energy of charge −2 by +0.25 eV and −3 by +0.22 eV, so the values aren't converged to better than that.", "HSE06": 0.67, "HISS": 0.96, "TASK": 0.63, "r²SCAN": 0.45}, {"member": "3.5 Å into the GaAs from interface 1, the (001) interface of GaAs under Al₀.₂₅Ga₀.₇₅As (at As82, which was bonded to four Ga)", "note": "In HSE06's charge −2 and −3 a neighbouring Ga has moved into the vacant site and left its own, which makes another defect. So a level between such a charge and another joins two different defects. A cell of twice the area moves HSE06's energy of charge −2 by +0.25 eV and −3 by +0.22 eV, so the values aren't converged to better than that.", "HSE06": 0.68, "HISS": 0.96, "TASK": 0.63, "r²SCAN": 0.45}, {"member": "0.7 Å into the GaAs from interface 1, the (001) interface of GaAs under Al₀.₂₅Ga₀.₇₅As (at As97, which was bonded to four Ga)", "note": "In HSE06's charge −2 and −3 a neighbouring Ga has moved into the vacant site and left its own, which makes another defect. So a level between such a charge and another joins two different defects. A cell of twice the area moves HSE06's energy of charge −2 by +0.24 eV and −3 by +0.21 eV, so the values aren't converged to better than that.", "HSE06": 0.67, "HISS": 0.96, "TASK": 0.62, "r²SCAN": 0.45}, {"member": "2.1 Å into the Al₀.₂₅Ga₀.₇₅As from interface 1, the (001) interface of GaAs under Al₀.₂₅Ga₀.₇₅As (at As114, which was bonded to three Ga and one Al)", "note": "A cell of twice the area moves HSE06's energy of charge −1 by +0.25 eV, −2 by +0.18 eV and −3 by +0.17 eV, so the values aren't converged to better than that.", "HSE06": 0.65, "HISS": 0.91, "TASK": 0.58, "r²SCAN": 0.41}, {"member": "5.0 Å into the Al₀.₂₅Ga₀.₇₅As from interface 1, the (001) interface of GaAs under Al₀.₂₅Ga₀.₇₅As (at As129, which was bonded to three Ga and one Al)", "note": "In HSE06's charge −3 a neighbouring Ga has moved into the vacant site and left its own, which makes another defect. So a level between such a charge and another joins two different defects. In charge −2 the atoms ended in different forms in HSE06 and r²SCAN, so part of their difference is one of structure. A cell of twice the area moves HSE06's energy of charge −3 by +0.20 eV, so the values aren't converged to better than that.", "HSE06": 0.69, "HISS": 0.98, "TASK": 0.64, "r²SCAN": 0.47}, {"member": "7.8 Å into the Al₀.₂₅Ga₀.₇₅As from interface 2, the (001) interface of Al₀.₂₅Ga₀.₇₅As under GaAs (at As146, which was bonded to three Ga and one Al)", "note": "Its own record counts from the other face of GaAs, whose edge differs by +0.01 eV in HSE06. In charge −1 the atoms ended in different forms in HSE06 and r²SCAN, so part of their difference is one of structure. A cell of twice the area moves HSE06's energy of charge −2 by +0.17 eV and −3 by +0.16 eV, so the values aren't converged to better than that.", "HSE06": 0.65, "HISS": 0.95, "TASK": 0.61, "r²SCAN": 0.41}], "agreement": {"margin": 0.05, "HISS against HSE06": {"on_each_member's_sign": {"agree": 7, "disagree": 0}, "on_each_pair's_order": {"agree": 0, "disagree": 0, "too_close_to_tell": 21}, "mean_difference": 0.286, "mean_absolute_difference_as_percent_of_the_mean_size": 42.7, "mean_absolute_difference_in_changes_between_members_as_percent_of_their_mean_size": null}, "TASK against HSE06": {"on_each_member's_sign": {"agree": 7, "disagree": 0}, "on_each_pair's_order": {"agree": 0, "disagree": 0, "too_close_to_tell": 21}, "mean_difference": -0.0486, "mean_absolute_difference_as_percent_of_the_mean_size": 7.3, "mean_absolute_difference_in_changes_between_members_as_percent_of_their_mean_size": null}, "r²SCAN against HSE06": {"on_each_member's_sign": {"agree": 7, "disagree": 0}, "on_each_pair's_order": {"agree": 0, "disagree": 0, "too_close_to_tell": 21}, "mean_difference": -0.227, "mean_absolute_difference_as_percent_of_the_mean_size": 34.0, "mean_absolute_difference_in_changes_between_members_as_percent_of_their_mean_size": null}}}, {"quantity": "the level 0/−1, in eV over the valence edge of GaAs", "methods_and_checks": ["Plane-wave PAW DFT, with waves that fade out about a cutoff of 510 eV and end at 561, the one k-point (¼, ¼, ¼) and 0.01 eV of Gaussian smearing. The meta-GGA r²SCAN and the screened hybrid HSE06 each relaxed all the atoms, at a fixed lattice. Each cell is a periodic stack of 200 to 350 atoms or so, and a charge's images are corrected for in a model of layered dielectrics. Each charge has the lowest form that a search found near that site with the charge kept at the defect. Where a level lies outside the stack's gap, one of its charges is only metastable, and may lie several eV over a form that gives its carrier to the bands. A layer's band edges are calculated apart, in the same functional on a k-mesh, and lined up by the potential at its inner atoms. They are the bulk material's, and lack a thin layer's confinement, though a monolayer's are those of the lone sheet. A crystal's have r²SCAN's shift from spin–orbit coupling, which nothing else has, and a glass's lie in the tails of its bands. Against 10 measured levels of dangling bonds at Si and SiC under SiO₂, HSE06 was 0.58 eV off on average (28% of the gap). That failed our check, as it did no better between like cases than predicting no change. On Si its +1/0 levels were on average 0.31 eV too low (28%), and its 0/−1 levels 0.13 eV too high (12%). On SiC those of a C adatom over a second-layer C, which may not be the measured centre, were 2.01 eV too high (62%). Against 46 measured levels of main-group defects in bulk crystals, placed in the middle of such stacks' channels, HSE06 gave a value for 43, and was 0.13 eV off on average (7% of the gap). That missed our marks, but beat predicting no change between like cases. Against 24 measured levels of transition metals placed likewise, HSE06 was 0.18 eV off on average (13% of the gap). That passed our check. Against 7 measured valence offsets of heterojunctions, HSE06 was 0.12 eV off on average (23% of their size). That missed our marks, but beat predicting no change between like cases. HSE06's isotropic hyperfine couplings were a median of 22% from 9 measured ones. That missed our marks, but beat predicting no change between like cases."], "members": [{"member": "9.2 Å into the GaAs from interface 1, the (001) interface of GaAs under Al₀.₂₅Ga₀.₇₅As (at As49, which was bonded to four Ga)", "note": "In HSE06 these two charges are never the lowest together. In HSE06's charge −2 and −3 a neighbouring Ga has moved into the vacant site and left its own, which makes another defect. So a level between such a charge and another joins two different defects. A cell of twice the area moves HSE06's energy of charge −2 by +0.25 eV and −3 by +0.22 eV, so the values aren't converged to better than that.", "HSE06": 0.6, "HISS": 0.92, "TASK": 0.58, "r²SCAN": 0.42}, {"member": "6.4 Å into the GaAs from interface 1, the (001) interface of GaAs under Al₀.₂₅Ga₀.₇₅As (at As65, which was bonded to four Ga)", "note": "In HSE06 these two charges are never the lowest together. In HSE06's charge −2 and −3 a neighbouring Ga has moved into the vacant site and left its own, which makes another defect. So a level between such a charge and another joins two different defects. In charge 0 the atoms ended in different forms in HSE06 and r²SCAN, so part of their difference is one of structure. A cell of twice the area moves HSE06's energy of charge −2 by +0.25 eV and −3 by +0.22 eV, so the values aren't converged to better than that.", "HSE06": 0.6, "HISS": 0.92, "TASK": 0.58, "r²SCAN": 0.42}, {"member": "3.5 Å into the GaAs from interface 1, the (001) interface of GaAs under Al₀.₂₅Ga₀.₇₅As (at As82, which was bonded to four Ga)", "note": "In HSE06 these two charges are never the lowest together. In HSE06's charge −2 and −3 a neighbouring Ga has moved into the vacant site and left its own, which makes another defect. So a level between such a charge and another joins two different defects. A cell of twice the area moves HSE06's energy of charge −2 by +0.25 eV and −3 by +0.22 eV, so the values aren't converged to better than that.", "HSE06": 0.6, "HISS": 0.92, "TASK": 0.58, "r²SCAN": 0.42}, {"member": "0.7 Å into the GaAs from interface 1, the (001) interface of GaAs under Al₀.₂₅Ga₀.₇₅As (at As97, which was bonded to four Ga)", "note": "In HSE06 these two charges are never the lowest together. In HSE06's charge −2 and −3 a neighbouring Ga has moved into the vacant site and left its own, which makes another defect. So a level between such a charge and another joins two different defects. A cell of twice the area moves HSE06's energy of charge −2 by +0.24 eV and −3 by +0.21 eV, so the values aren't converged to better than that.", "HSE06": 0.59, "HISS": 0.92, "TASK": 0.58, "r²SCAN": 0.41}, {"member": "2.1 Å into the Al₀.₂₅Ga₀.₇₅As from interface 1, the (001) interface of GaAs under Al₀.₂₅Ga₀.₇₅As (at As114, which was bonded to three Ga and one Al)", "note": "In HSE06 these two charges are never the lowest together. A cell of twice the area moves HSE06's energy of charge −1 by +0.25 eV, −2 by +0.18 eV and −3 by +0.17 eV, so the values aren't converged to better than that.", "HSE06": 0.62, "HISS": 0.87, "TASK": 0.56, "r²SCAN": 0.41}, {"member": "5.0 Å into the Al₀.₂₅Ga₀.₇₅As from interface 1, the (001) interface of GaAs under Al₀.₂₅Ga₀.₇₅As (at As129, which was bonded to three Ga and one Al)", "note": "In HSE06 these two charges are never the lowest together. In HSE06's charge −3 a neighbouring Ga has moved into the vacant site and left its own, which makes another defect. So a level between such a charge and another joins two different defects. In charge −2 the atoms ended in different forms in HSE06 and r²SCAN, so part of their difference is one of structure. A cell of twice the area moves HSE06's energy of charge −3 by +0.20 eV, so the values aren't converged to better than that.", "HSE06": 0.63, "HISS": 0.98, "TASK": 0.65, "r²SCAN": 0.47}, {"member": "7.8 Å into the Al₀.₂₅Ga₀.₇₅As from interface 2, the (001) interface of Al₀.₂₅Ga₀.₇₅As under GaAs (at As146, which was bonded to three Ga and one Al)", "note": "In HSE06 these two charges are never the lowest together. Its own record counts from the other face of GaAs, whose edge differs by +0.01 eV in HSE06. In charge −1 the atoms ended in different forms in HSE06 and r²SCAN, so part of their difference is one of structure. A cell of twice the area moves HSE06's energy of charge −2 by +0.17 eV and −3 by +0.16 eV, so the values aren't converged to better than that.", "HSE06": 0.63, "HISS": 0.94, "TASK": 0.62, "r²SCAN": 0.41}], "agreement": {"margin": 0.05, "HISS against HSE06": {"on_each_member's_sign": {"agree": 7, "disagree": 0}, "on_each_pair's_order": {"agree": 0, "disagree": 0, "too_close_to_tell": 21}, "mean_difference": 0.314, "mean_absolute_difference_as_percent_of_the_mean_size": 51.5, "mean_absolute_difference_in_changes_between_members_as_percent_of_their_mean_size": null}, "TASK against HSE06": {"on_each_member's_sign": {"agree": 7, "disagree": 0}, "on_each_pair's_order": {"agree": 0, "disagree": 0, "too_close_to_tell": 21}, "mean_difference": -0.0171, "mean_absolute_difference_as_percent_of_the_mean_size": 3.7, "mean_absolute_difference_in_changes_between_members_as_percent_of_their_mean_size": null}, "r²SCAN against HSE06": {"on_each_member's_sign": {"agree": 7, "disagree": 0}, "on_each_pair's_order": {"agree": 0, "disagree": 0, "too_close_to_tell": 21}, "mean_difference": -0.187, "mean_absolute_difference_as_percent_of_the_mean_size": 30.7, "mean_absolute_difference_in_changes_between_members_as_percent_of_their_mean_size": null}}}, {"quantity": "the level −1/−2, in eV over the valence edge of GaAs", "methods_and_checks": ["Plane-wave PAW DFT, with waves that fade out about a cutoff of 510 eV and end at 561, the one k-point (¼, ¼, ¼) and 0.01 eV of Gaussian smearing. The meta-GGA r²SCAN and the screened hybrid HSE06 each relaxed all the atoms, at a fixed lattice. Each cell is a periodic stack of 200 to 350 atoms or so, and a charge's images are corrected for in a model of layered dielectrics. Each charge has the lowest form that a search found near that site with the charge kept at the defect. Where a level lies outside the stack's gap, one of its charges is only metastable, and may lie several eV over a form that gives its carrier to the bands. A layer's band edges are calculated apart, in the same functional on a k-mesh, and lined up by the potential at its inner atoms. They are the bulk material's, and lack a thin layer's confinement, though a monolayer's are those of the lone sheet. A crystal's have r²SCAN's shift from spin–orbit coupling, which nothing else has, and a glass's lie in the tails of its bands. Against 10 measured levels of dangling bonds at Si and SiC under SiO₂, HSE06 was 0.58 eV off on average (28% of the gap). That failed our check, as it did no better between like cases than predicting no change. On Si its +1/0 levels were on average 0.31 eV too low (28%), and its 0/−1 levels 0.13 eV too high (12%). On SiC those of a C adatom over a second-layer C, which may not be the measured centre, were 2.01 eV too high (62%). Against 46 measured levels of main-group defects in bulk crystals, placed in the middle of such stacks' channels, HSE06 gave a value for 43, and was 0.13 eV off on average (7% of the gap). That missed our marks, but beat predicting no change between like cases. Against 24 measured levels of transition metals placed likewise, HSE06 was 0.18 eV off on average (13% of the gap). That passed our check. Against 7 measured valence offsets of heterojunctions, HSE06 was 0.12 eV off on average (23% of their size). That missed our marks, but beat predicting no change between like cases. HSE06's isotropic hyperfine couplings were a median of 22% from 9 measured ones. That missed our marks, but beat predicting no change between like cases."], "members": [{"member": "9.2 Å into the GaAs from interface 1, the (001) interface of GaAs under Al₀.₂₅Ga₀.₇₅As (at As49, which was bonded to four Ga)", "note": "In HSE06 these two charges are never the lowest together. In HSE06's charge −2 and −3 a neighbouring Ga has moved into the vacant site and left its own, which makes another defect. So a level between such a charge and another joins two different defects. A cell of twice the area moves HSE06's energy of charge −2 by +0.25 eV and −3 by +0.22 eV, so the values aren't converged to better than that.", "HSE06": 1.18, "HISS": 1.26, "TASK": 1.0, "r²SCAN": 0.74}, {"member": "6.4 Å into the GaAs from interface 1, the (001) interface of GaAs under Al₀.₂₅Ga₀.₇₅As (at As65, which was bonded to four Ga)", "note": "In HSE06 these two charges are never the lowest together. In HSE06's charge −2 and −3 a neighbouring Ga has moved into the vacant site and left its own, which makes another defect. So a level between such a charge and another joins two different defects. In charge 0 the atoms ended in different forms in HSE06 and r²SCAN, so part of their difference is one of structure. A cell of twice the area moves HSE06's energy of charge −2 by +0.25 eV and −3 by +0.22 eV, so the values aren't converged to better than that.", "HSE06": 1.19, "HISS": 1.26, "TASK": 1.0, "r²SCAN": 0.74}, {"member": "3.5 Å into the GaAs from interface 1, the (001) interface of GaAs under Al₀.₂₅Ga₀.₇₅As (at As82, which was bonded to four Ga)", "note": "In HSE06 these two charges are never the lowest together. In HSE06's charge −2 and −3 a neighbouring Ga has moved into the vacant site and left its own, which makes another defect. So a level between such a charge and another joins two different defects. A cell of twice the area moves HSE06's energy of charge −2 by +0.25 eV and −3 by +0.22 eV, so the values aren't converged to better than that.", "HSE06": 1.18, "HISS": 1.26, "TASK": 1.0, "r²SCAN": 0.74}, {"member": "0.7 Å into the GaAs from interface 1, the (001) interface of GaAs under Al₀.₂₅Ga₀.₇₅As (at As97, which was bonded to four Ga)", "note": "In HSE06 these two charges are never the lowest together. In HSE06's charge −2 and −3 a neighbouring Ga has moved into the vacant site and left its own, which makes another defect. So a level between such a charge and another joins two different defects. A cell of twice the area moves HSE06's energy of charge −2 by +0.24 eV and −3 by +0.21 eV, so the values aren't converged to better than that.", "HSE06": 1.21, "HISS": 1.28, "TASK": 1.02, "r²SCAN": 0.77}, {"member": "2.1 Å into the Al₀.₂₅Ga₀.₇₅As from interface 1, the (001) interface of GaAs under Al₀.₂₅Ga₀.₇₅As (at As114, which was bonded to three Ga and one Al)", "note": "In HSE06 these two charges are never the lowest together. A cell of twice the area moves HSE06's energy of charge −1 by +0.25 eV, −2 by +0.18 eV and −3 by +0.17 eV, so the values aren't converged to better than that.", "HSE06": 1.15, "HISS": 1.42, "TASK": 1.1, "r²SCAN": 0.85}, {"member": "5.0 Å into the Al₀.₂₅Ga₀.₇₅As from interface 1, the (001) interface of GaAs under Al₀.₂₅Ga₀.₇₅As (at As129, which was bonded to three Ga and one Al)", "note": "In HSE06 these two charges are never the lowest together. In HSE06's charge −3 a neighbouring Ga has moved into the vacant site and left its own, which makes another defect. So a level between such a charge and another joins two different defects. In charge −2 the atoms ended in different forms in HSE06 and r²SCAN, so part of their difference is one of structure. A cell of twice the area moves HSE06's energy of charge −3 by +0.20 eV, so the values aren't converged to better than that.", "HSE06": 1.31, "HISS": 1.53, "TASK": 1.18, "r²SCAN": 0.9}, {"member": "7.8 Å into the Al₀.₂₅Ga₀.₇₅As from interface 2, the (001) interface of Al₀.₂₅Ga₀.₇₅As under GaAs (at As146, which was bonded to three Ga and one Al)", "note": "In HSE06 these two charges are never the lowest together. Its own record counts from the other face of GaAs, whose edge differs by +0.01 eV in HSE06. In charge −1 the atoms ended in different forms in HSE06 and r²SCAN, so part of their difference is one of structure. A cell of twice the area moves HSE06's energy of charge −2 by +0.17 eV and −3 by +0.16 eV, so the values aren't converged to better than that.", "HSE06": 1.16, "HISS": 1.37, "TASK": 1.06, "r²SCAN": 0.86}], "agreement": {"margin": 0.05, "HISS against HSE06": {"on_each_member's_sign": {"agree": 7, "disagree": 0}, "on_each_pair's_order": {"agree": 6, "disagree": 1, "too_close_to_tell": 14}, "mean_difference": 0.143, "mean_absolute_difference_as_percent_of_the_mean_size": 11.9, "mean_absolute_difference_in_changes_between_members_as_percent_of_their_mean_size": 174.6}, "TASK against HSE06": {"on_each_member's_sign": {"agree": 7, "disagree": 0}, "on_each_pair's_order": {"agree": 6, "disagree": 1, "too_close_to_tell": 14}, "mean_difference": -0.146, "mean_absolute_difference_as_percent_of_the_mean_size": 12.2, "mean_absolute_difference_in_changes_between_members_as_percent_of_their_mean_size": 110.2}, "r²SCAN against HSE06": {"on_each_member's_sign": {"agree": 7, "disagree": 0}, "on_each_pair's_order": {"agree": 4, "disagree": 1, "too_close_to_tell": 16}, "mean_difference": -0.397, "mean_absolute_difference_as_percent_of_the_mean_size": 33.2, "mean_absolute_difference_in_changes_between_members_as_percent_of_their_mean_size": 128.8}}}, {"quantity": "the level −1/−3, in eV over the valence edge of GaAs", "methods_and_checks": ["Plane-wave PAW DFT, with waves that fade out about a cutoff of 510 eV and end at 561, the one k-point (¼, ¼, ¼) and 0.01 eV of Gaussian smearing. The meta-GGA r²SCAN and the screened hybrid HSE06 each relaxed all the atoms, at a fixed lattice. Each cell is a periodic stack of 200 to 350 atoms or so, and a charge's images are corrected for in a model of layered dielectrics. Each charge has the lowest form that a search found near that site with the charge kept at the defect. Where a level lies outside the stack's gap, one of its charges is only metastable, and may lie several eV over a form that gives its carrier to the bands. A layer's band edges are calculated apart, in the same functional on a k-mesh, and lined up by the potential at its inner atoms. They are the bulk material's, and lack a thin layer's confinement, though a monolayer's are those of the lone sheet. A crystal's have r²SCAN's shift from spin–orbit coupling, which nothing else has, and a glass's lie in the tails of its bands. Against 10 measured levels of dangling bonds at Si and SiC under SiO₂, HSE06 was 0.58 eV off on average (28% of the gap). That failed our check, as it did no better between like cases than predicting no change. On Si its +1/0 levels were on average 0.31 eV too low (28%), and its 0/−1 levels 0.13 eV too high (12%). On SiC those of a C adatom over a second-layer C, which may not be the measured centre, were 2.01 eV too high (62%). Against 46 measured levels of main-group defects in bulk crystals, placed in the middle of such stacks' channels, HSE06 gave a value for 43, and was 0.13 eV off on average (7% of the gap). That missed our marks, but beat predicting no change between like cases. Against 24 measured levels of transition metals placed likewise, HSE06 was 0.18 eV off on average (13% of the gap). That passed our check. Against 7 measured valence offsets of heterojunctions, HSE06 was 0.12 eV off on average (23% of their size). That missed our marks, but beat predicting no change between like cases. HSE06's isotropic hyperfine couplings were a median of 22% from 9 measured ones. That missed our marks, but beat predicting no change between like cases."], "members": [{"member": "9.2 Å into the GaAs from interface 1, the (001) interface of GaAs under Al₀.₂₅Ga₀.₇₅As (at As49, which was bonded to four Ga)", "note": "In HSE06's charge −2 and −3 a neighbouring Ga has moved into the vacant site and left its own, which makes another defect. So a level between such a charge and another joins two different defects. A cell of twice the area moves HSE06's energy of charge −2 by +0.25 eV and −3 by +0.22 eV, so the values aren't converged to better than that.", "HSE06": 0.95, "HISS": 1.04, "TASK": 0.78, "r²SCAN": 0.62}, {"member": "6.4 Å into the GaAs from interface 1, the (001) interface of GaAs under Al₀.₂₅Ga₀.₇₅As (at As65, which was bonded to four Ga)", "note": "In HSE06's charge −2 and −3 a neighbouring Ga has moved into the vacant site and left its own, which makes another defect. So a level between such a charge and another joins two different defects. In charge 0 the atoms ended in different forms in HSE06 and r²SCAN, so part of their difference is one of structure. A cell of twice the area moves HSE06's energy of charge −2 by +0.25 eV and −3 by +0.22 eV, so the values aren't converged to better than that.", "HSE06": 0.95, "HISS": 1.04, "TASK": 0.79, "r²SCAN": 0.62}, {"member": "3.5 Å into the GaAs from interface 1, the (001) interface of GaAs under Al₀.₂₅Ga₀.₇₅As (at As82, which was bonded to four Ga)", "note": "In HSE06's charge −2 and −3 a neighbouring Ga has moved into the vacant site and left its own, which makes another defect. So a level between such a charge and another joins two different defects. A cell of twice the area moves HSE06's energy of charge −2 by +0.25 eV and −3 by +0.22 eV, so the values aren't converged to better than that.", "HSE06": 0.95, "HISS": 1.04, "TASK": 0.79, "r²SCAN": 0.62}, {"member": "0.7 Å into the GaAs from interface 1, the (001) interface of GaAs under Al₀.₂₅Ga₀.₇₅As (at As97, which was bonded to four Ga)", "note": "In HSE06's charge −2 and −3 a neighbouring Ga has moved into the vacant site and left its own, which makes another defect. So a level between such a charge and another joins two different defects. A cell of twice the area moves HSE06's energy of charge −2 by +0.24 eV and −3 by +0.21 eV, so the values aren't converged to better than that.", "HSE06": 0.97, "HISS": 1.05, "TASK": 0.8, "r²SCAN": 0.64}, {"member": "2.1 Å into the Al₀.₂₅Ga₀.₇₅As from interface 1, the (001) interface of GaAs under Al₀.₂₅Ga₀.₇₅As (at As114, which was bonded to three Ga and one Al)", "note": "A cell of twice the area moves HSE06's energy of charge −1 by +0.25 eV, −2 by +0.18 eV and −3 by +0.17 eV, so the values aren't converged to better than that.", "HSE06": 1.11, "HISS": 1.36, "TASK": 1.07, "r²SCAN": 0.84}, {"member": "5.0 Å into the Al₀.₂₅Ga₀.₇₅As from interface 1, the (001) interface of GaAs under Al₀.₂₅Ga₀.₇₅As (at As129, which was bonded to three Ga and one Al)", "note": "In HSE06's charge −3 a neighbouring Ga has moved into the vacant site and left its own, which makes another defect. So a level between such a charge and another joins two different defects. In charge −2 the atoms ended in different forms in HSE06 and r²SCAN, so part of their difference is one of structure. A cell of twice the area moves HSE06's energy of charge −3 by +0.20 eV, so the values aren't converged to better than that.", "HSE06": 1.05, "HISS": 1.15, "TASK": 0.9, "r²SCAN": 0.72}, {"member": "7.8 Å into the Al₀.₂₅Ga₀.₇₅As from interface 2, the (001) interface of Al₀.₂₅Ga₀.₇₅As under GaAs (at As146, which was bonded to three Ga and one Al)", "note": "Its own record counts from the other face of GaAs, whose edge differs by +0.01 eV in HSE06. In charge −1 the atoms ended in different forms in HSE06 and r²SCAN, so part of their difference is one of structure. A cell of twice the area moves HSE06's energy of charge −2 by +0.17 eV and −3 by +0.16 eV, so the values aren't converged to better than that.", "HSE06": 1.13, "HISS": 1.34, "TASK": 1.06, "r²SCAN": 0.85}], "agreement": {"margin": 0.05, "HISS against HSE06": {"on_each_member's_sign": {"agree": 7, "disagree": 0}, "on_each_pair's_order": {"agree": 14, "disagree": 0, "too_close_to_tell": 7}, "mean_difference": 0.13, "mean_absolute_difference_as_percent_of_the_mean_size": 12.8, "mean_absolute_difference_in_changes_between_members_as_percent_of_their_mean_size": 79.2}, "TASK against HSE06": {"on_each_member's_sign": {"agree": 7, "disagree": 0}, "on_each_pair's_order": {"agree": 14, "disagree": 0, "too_close_to_tell": 7}, "mean_difference": -0.131, "mean_absolute_difference_as_percent_of_the_mean_size": 12.9, "mean_absolute_difference_in_changes_between_members_as_percent_of_their_mean_size": 62.5}, "r²SCAN against HSE06": {"on_each_member's_sign": {"agree": 7, "disagree": 0}, "on_each_pair's_order": {"agree": 14, "disagree": 0, "too_close_to_tell": 7}, "mean_difference": -0.314, "mean_absolute_difference_as_percent_of_the_mean_size": 30.9, "mean_absolute_difference_in_changes_between_members_as_percent_of_their_mean_size": 29.2}}}, {"quantity": "the level −2/−3, in eV over the valence edge of GaAs", "methods_and_checks": ["Plane-wave PAW DFT, with waves that fade out about a cutoff of 510 eV and end at 561, the one k-point (¼, ¼, ¼) and 0.01 eV of Gaussian smearing. The meta-GGA r²SCAN and the screened hybrid HSE06 each relaxed all the atoms, at a fixed lattice. Each cell is a periodic stack of 200 to 350 atoms or so, and a charge's images are corrected for in a model of layered dielectrics. Each charge has the lowest form that a search found near that site with the charge kept at the defect. Where a level lies outside the stack's gap, one of its charges is only metastable, and may lie several eV over a form that gives its carrier to the bands. A layer's band edges are calculated apart, in the same functional on a k-mesh, and lined up by the potential at its inner atoms. They are the bulk material's, and lack a thin layer's confinement, though a monolayer's are those of the lone sheet. A crystal's have r²SCAN's shift from spin–orbit coupling, which nothing else has, and a glass's lie in the tails of its bands. Against 10 measured levels of dangling bonds at Si and SiC under SiO₂, HSE06 was 0.58 eV off on average (28% of the gap). That failed our check, as it did no better between like cases than predicting no change. On Si its +1/0 levels were on average 0.31 eV too low (28%), and its 0/−1 levels 0.13 eV too high (12%). On SiC those of a C adatom over a second-layer C, which may not be the measured centre, were 2.01 eV too high (62%). Against 46 measured levels of main-group defects in bulk crystals, placed in the middle of such stacks' channels, HSE06 gave a value for 43, and was 0.13 eV off on average (7% of the gap). That missed our marks, but beat predicting no change between like cases. Against 24 measured levels of transition metals placed likewise, HSE06 was 0.18 eV off on average (13% of the gap). That passed our check. Against 7 measured valence offsets of heterojunctions, HSE06 was 0.12 eV off on average (23% of their size). That missed our marks, but beat predicting no change between like cases. HSE06's isotropic hyperfine couplings were a median of 22% from 9 measured ones. That missed our marks, but beat predicting no change between like cases."], "members": [{"member": "9.2 Å into the GaAs from interface 1, the (001) interface of GaAs under Al₀.₂₅Ga₀.₇₅As (at As49, which was bonded to four Ga)", "note": "In HSE06 these two charges are never the lowest together. In HSE06's charge −2 and −3 a neighbouring Ga has moved into the vacant site and left its own, which makes another defect. So a level between such a charge and another joins two different defects. A cell of twice the area moves HSE06's energy of charge −2 by +0.25 eV and −3 by +0.22 eV, so the values aren't converged to better than that.", "HSE06": 0.72, "HISS": 0.81, "TASK": 0.57, "r²SCAN": 0.5}, {"member": "6.4 Å into the GaAs from interface 1, the (001) interface of GaAs under Al₀.₂₅Ga₀.₇₅As (at As65, which was bonded to four Ga)", "note": "In HSE06 these two charges are never the lowest together. In HSE06's charge −2 and −3 a neighbouring Ga has moved into the vacant site and left its own, which makes another defect. So a level between such a charge and another joins two different defects. In charge 0 the atoms ended in different forms in HSE06 and r²SCAN, so part of their difference is one of structure. A cell of twice the area moves HSE06's energy of charge −2 by +0.25 eV and −3 by +0.22 eV, so the values aren't converged to better than that.", "HSE06": 0.72, "HISS": 0.81, "TASK": 0.57, "r²SCAN": 0.5}, {"member": "3.5 Å into the GaAs from interface 1, the (001) interface of GaAs under Al₀.₂₅Ga₀.₇₅As (at As82, which was bonded to four Ga)", "note": "In HSE06 these two charges are never the lowest together. In HSE06's charge −2 and −3 a neighbouring Ga has moved into the vacant site and left its own, which makes another defect. So a level between such a charge and another joins two different defects. A cell of twice the area moves HSE06's energy of charge −2 by +0.25 eV and −3 by +0.22 eV, so the values aren't converged to better than that.", "HSE06": 0.72, "HISS": 0.81, "TASK": 0.57, "r²SCAN": 0.5}, {"member": "0.7 Å into the GaAs from interface 1, the (001) interface of GaAs under Al₀.₂₅Ga₀.₇₅As (at As97, which was bonded to four Ga)", "note": "In HSE06 these two charges are never the lowest together. In HSE06's charge −2 and −3 a neighbouring Ga has moved into the vacant site and left its own, which makes another defect. So a level between such a charge and another joins two different defects. A cell of twice the area moves HSE06's energy of charge −2 by +0.24 eV and −3 by +0.21 eV, so the values aren't converged to better than that.", "HSE06": 0.73, "HISS": 0.82, "TASK": 0.59, "r²SCAN": 0.51}, {"member": "2.1 Å into the Al₀.₂₅Ga₀.₇₅As from interface 1, the (001) interface of GaAs under Al₀.₂₅Ga₀.₇₅As (at As114, which was bonded to three Ga and one Al)", "note": "In HSE06 these two charges are never the lowest together. A cell of twice the area moves HSE06's energy of charge −1 by +0.25 eV, −2 by +0.18 eV and −3 by +0.17 eV, so the values aren't converged to better than that.", "HSE06": 1.08, "HISS": 1.29, "TASK": 1.05, "r²SCAN": 0.82}, {"member": "5.0 Å into the Al₀.₂₅Ga₀.₇₅As from interface 1, the (001) interface of GaAs under Al₀.₂₅Ga₀.₇₅As (at As129, which was bonded to three Ga and one Al)", "note": "In HSE06 these two charges are never the lowest together. In HSE06's charge −3 a neighbouring Ga has moved into the vacant site and left its own, which makes another defect. So a level between such a charge and another joins two different defects. In charge −2 the atoms ended in different forms in HSE06 and r²SCAN, so part of their difference is one of structure. A cell of twice the area moves HSE06's energy of charge −3 by +0.20 eV, so the values aren't converged to better than that.", "HSE06": 0.79, "HISS": 0.77, "TASK": 0.62, "r²SCAN": 0.55}, {"member": "7.8 Å into the Al₀.₂₅Ga₀.₇₅As from interface 2, the (001) interface of Al₀.₂₅Ga₀.₇₅As under GaAs (at As146, which was bonded to three Ga and one Al)", "note": "In HSE06 these two charges are never the lowest together. Its own record counts from the other face of GaAs, whose edge differs by +0.01 eV in HSE06. In charge −1 the atoms ended in different forms in HSE06 and r²SCAN, so part of their difference is one of structure. A cell of twice the area moves HSE06's energy of charge −2 by +0.17 eV and −3 by +0.16 eV, so the values aren't converged to better than that.", "HSE06": 1.09, "HISS": 1.31, "TASK": 1.07, "r²SCAN": 0.84}], "agreement": {"margin": 0.05, "HISS against HSE06": {"on_each_member's_sign": {"agree": 7, "disagree": 0}, "on_each_pair's_order": {"agree": 10, "disagree": 0, "too_close_to_tell": 11}, "mean_difference": 0.11, "mean_absolute_difference_as_percent_of_the_mean_size": 13.8, "mean_absolute_difference_in_changes_between_members_as_percent_of_their_mean_size": 50.5}, "TASK against HSE06": {"on_each_member's_sign": {"agree": 7, "disagree": 0}, "on_each_pair's_order": {"agree": 10, "disagree": 0, "too_close_to_tell": 11}, "mean_difference": -0.116, "mean_absolute_difference_as_percent_of_the_mean_size": 13.8, "mean_absolute_difference_in_changes_between_members_as_percent_of_their_mean_size": 36.8}, "r²SCAN against HSE06": {"on_each_member's_sign": {"agree": 7, "disagree": 0}, "on_each_pair's_order": {"agree": 10, "disagree": 0, "too_close_to_tell": 11}, "mean_difference": -0.233, "mean_absolute_difference_as_percent_of_the_mean_size": 27.9, "mean_absolute_difference_in_changes_between_members_as_percent_of_their_mean_size": 10.5}}}, {"quantity": "the formation energy of charge +3, in eV, with atoms exchanged with their elements and the Fermi level at the valence edge of GaAs", "methods_and_checks": ["Plane-wave PAW DFT, with waves that fade out about a cutoff of 510 eV and end at 561, the one k-point (¼, ¼, ¼) and 0.01 eV of Gaussian smearing. The meta-GGA r²SCAN and the screened hybrid HSE06 each relaxed all the atoms, at a fixed lattice. Each cell is a periodic stack of 200 to 350 atoms or so, and a charge's images are corrected for in a model of layered dielectrics. Each charge has the lowest form that a search found near that site with the charge kept at the defect. Where a level lies outside the stack's gap, one of its charges is only metastable, and may lie several eV over a form that gives its carrier to the bands. A layer's band edges are calculated apart, in the same functional on a k-mesh, and lined up by the potential at its inner atoms. They are the bulk material's, and lack a thin layer's confinement, though a monolayer's are those of the lone sheet. A crystal's have r²SCAN's shift from spin–orbit coupling, which nothing else has, and a glass's lie in the tails of its bands. Against 10 measured levels of dangling bonds at Si and SiC under SiO₂, HSE06 was 0.58 eV off on average (28% of the gap). That failed our check, as it did no better between like cases than predicting no change. On Si its +1/0 levels were on average 0.31 eV too low (28%), and its 0/−1 levels 0.13 eV too high (12%). On SiC those of a C adatom over a second-layer C, which may not be the measured centre, were 2.01 eV too high (62%). Against 46 measured levels of main-group defects in bulk crystals, placed in the middle of such stacks' channels, HSE06 gave a value for 43, and was 0.13 eV off on average (7% of the gap). That missed our marks, but beat predicting no change between like cases. Against 24 measured levels of transition metals placed likewise, HSE06 was 0.18 eV off on average (13% of the gap). That passed our check. Against 7 measured valence offsets of heterojunctions, HSE06 was 0.12 eV off on average (23% of their size). That missed our marks, but beat predicting no change between like cases. HSE06's isotropic hyperfine couplings were a median of 22% from 9 measured ones. That missed our marks, but beat predicting no change between like cases."], "members": [{"member": "9.2 Å into the GaAs from interface 1, the (001) interface of GaAs under Al₀.₂₅Ga₀.₇₅As (at As49, which was bonded to four Ga)", "note": "In HSE06's charge −2 and −3 a neighbouring Ga has moved into the vacant site and left its own, which makes another defect. So a level between such a charge and another joins two different defects. A cell of twice the area moves HSE06's energy of charge −2 by +0.25 eV and −3 by +0.22 eV, so the values aren't converged to better than that.", "HSE06": 3.14, "HISS": 2.99, "r²SCAN": 3.81}, {"member": "6.4 Å into the GaAs from interface 1, the (001) interface of GaAs under Al₀.₂₅Ga₀.₇₅As (at As65, which was bonded to four Ga)", "note": "In HSE06's charge −2 and −3 a neighbouring Ga has moved into the vacant site and left its own, which makes another defect. So a level between such a charge and another joins two different defects. In charge 0 the atoms ended in different forms in HSE06 and r²SCAN, so part of their difference is one of structure. A cell of twice the area moves HSE06's energy of charge −2 by +0.25 eV and −3 by +0.22 eV, so the values aren't converged to better than that.", "HSE06": 3.14, "HISS": 2.99, "r²SCAN": 3.81}, {"member": "3.5 Å into the GaAs from interface 1, the (001) interface of GaAs under Al₀.₂₅Ga₀.₇₅As (at As82, which was bonded to four Ga)", "note": "In HSE06's charge −2 and −3 a neighbouring Ga has moved into the vacant site and left its own, which makes another defect. So a level between such a charge and another joins two different defects. A cell of twice the area moves HSE06's energy of charge −2 by +0.25 eV and −3 by +0.22 eV, so the values aren't converged to better than that.", "HSE06": 3.15, "HISS": 3.0, "r²SCAN": 3.82}, {"member": "0.7 Å into the GaAs from interface 1, the (001) interface of GaAs under Al₀.₂₅Ga₀.₇₅As (at As97, which was bonded to four Ga)", "note": "In HSE06's charge −2 and −3 a neighbouring Ga has moved into the vacant site and left its own, which makes another defect. So a level between such a charge and another joins two different defects. A cell of twice the area moves HSE06's energy of charge −2 by +0.24 eV and −3 by +0.21 eV, so the values aren't converged to better than that.", "HSE06": 3.17, "HISS": 3.03, "r²SCAN": 3.85}, {"member": "2.1 Å into the Al₀.₂₅Ga₀.₇₅As from interface 1, the (001) interface of GaAs under Al₀.₂₅Ga₀.₇₅As (at As114, which was bonded to three Ga and one Al)", "note": "A cell of twice the area moves HSE06's energy of charge −1 by +0.25 eV, −2 by +0.18 eV and −3 by +0.17 eV, so the values aren't converged to better than that.", "HSE06": 3.42, "HISS": 3.26, "r²SCAN": 4.08}, {"member": "5.0 Å into the Al₀.₂₅Ga₀.₇₅As from interface 1, the (001) interface of GaAs under Al₀.₂₅Ga₀.₇₅As (at As129, which was bonded to three Ga and one Al)", "note": "In HSE06's charge −3 a neighbouring Ga has moved into the vacant site and left its own, which makes another defect. So a level between such a charge and another joins two different defects. In charge −2 the atoms ended in different forms in HSE06 and r²SCAN, so part of their difference is one of structure. A cell of twice the area moves HSE06's energy of charge −3 by +0.20 eV, so the values aren't converged to better than that.", "HSE06": 3.41, "HISS": 3.25, "r²SCAN": 4.08}, {"member": "7.8 Å into the Al₀.₂₅Ga₀.₇₅As from interface 2, the (001) interface of Al₀.₂₅Ga₀.₇₅As under GaAs (at As146, which was bonded to three Ga and one Al)", "note": "Its own record counts from the other face of GaAs, whose edge differs by +0.01 eV in HSE06. In charge −1 the atoms ended in different forms in HSE06 and r²SCAN, so part of their difference is one of structure. A cell of twice the area moves HSE06's energy of charge −2 by +0.17 eV and −3 by +0.16 eV, so the values aren't converged to better than that.", "HSE06": 3.44, "HISS": 3.28, "r²SCAN": 4.11}], "agreement": {"margin": 0.05, "all methods": {"on_each_member's_sign": {"agree": 7, "disagree": 0}, "on_each_pair's_order": {"agree": 12, "disagree": 0, "too_close_to_tell": 9}}, "HISS against HSE06": {"on_each_member's_sign": {"agree": 7, "disagree": 0}, "on_each_pair's_order": {"agree": 12, "disagree": 0, "too_close_to_tell": 9}, "mean_difference": -0.153, "mean_absolute_difference_as_percent_of_the_mean_size": 4.7, "mean_absolute_difference_in_changes_between_members_as_percent_of_their_mean_size": 5.2}, "r²SCAN against HSE06": {"on_each_member's_sign": {"agree": 7, "disagree": 0}, "on_each_pair's_order": {"agree": 12, "disagree": 0, "too_close_to_tell": 9}, "mean_difference": 0.67, "mean_absolute_difference_as_percent_of_the_mean_size": 20.5, "mean_absolute_difference_in_changes_between_members_as_percent_of_their_mean_size": 3.5}}}, {"quantity": "the formation energy of charge +2, in eV, with atoms exchanged with their elements and the Fermi level at the valence edge of GaAs", "methods_and_checks": ["Plane-wave PAW DFT, with waves that fade out about a cutoff of 510 eV and end at 561, the one k-point (¼, ¼, ¼) and 0.01 eV of Gaussian smearing. The meta-GGA r²SCAN and the screened hybrid HSE06 each relaxed all the atoms, at a fixed lattice. Each cell is a periodic stack of 200 to 350 atoms or so, and a charge's images are corrected for in a model of layered dielectrics. Each charge has the lowest form that a search found near that site with the charge kept at the defect. Where a level lies outside the stack's gap, one of its charges is only metastable, and may lie several eV over a form that gives its carrier to the bands. A layer's band edges are calculated apart, in the same functional on a k-mesh, and lined up by the potential at its inner atoms. They are the bulk material's, and lack a thin layer's confinement, though a monolayer's are those of the lone sheet. A crystal's have r²SCAN's shift from spin–orbit coupling, which nothing else has, and a glass's lie in the tails of its bands. Against 10 measured levels of dangling bonds at Si and SiC under SiO₂, HSE06 was 0.58 eV off on average (28% of the gap). That failed our check, as it did no better between like cases than predicting no change. On Si its +1/0 levels were on average 0.31 eV too low (28%), and its 0/−1 levels 0.13 eV too high (12%). On SiC those of a C adatom over a second-layer C, which may not be the measured centre, were 2.01 eV too high (62%). Against 46 measured levels of main-group defects in bulk crystals, placed in the middle of such stacks' channels, HSE06 gave a value for 43, and was 0.13 eV off on average (7% of the gap). That missed our marks, but beat predicting no change between like cases. Against 24 measured levels of transition metals placed likewise, HSE06 was 0.18 eV off on average (13% of the gap). That passed our check. Against 7 measured valence offsets of heterojunctions, HSE06 was 0.12 eV off on average (23% of their size). That missed our marks, but beat predicting no change between like cases. HSE06's isotropic hyperfine couplings were a median of 22% from 9 measured ones. That missed our marks, but beat predicting no change between like cases."], "members": [{"member": "9.2 Å into the GaAs from interface 1, the (001) interface of GaAs under Al₀.₂₅Ga₀.₇₅As (at As49, which was bonded to four Ga)", "note": "In HSE06's charge −2 and −3 a neighbouring Ga has moved into the vacant site and left its own, which makes another defect. So a level between such a charge and another joins two different defects. A cell of twice the area moves HSE06's energy of charge −2 by +0.25 eV and −3 by +0.22 eV, so the values aren't converged to better than that.", "HSE06": 3.23, "HISS": 3.27, "r²SCAN": 3.65}, {"member": "6.4 Å into the GaAs from interface 1, the (001) interface of GaAs under Al₀.₂₅Ga₀.₇₅As (at As65, which was bonded to four Ga)", "note": "In HSE06's charge −2 and −3 a neighbouring Ga has moved into the vacant site and left its own, which makes another defect. So a level between such a charge and another joins two different defects. In charge 0 the atoms ended in different forms in HSE06 and r²SCAN, so part of their difference is one of structure. A cell of twice the area moves HSE06's energy of charge −2 by +0.25 eV and −3 by +0.22 eV, so the values aren't converged to better than that.", "HSE06": 3.23, "HISS": 3.27, "r²SCAN": 3.65}, {"member": "3.5 Å into the GaAs from interface 1, the (001) interface of GaAs under Al₀.₂₅Ga₀.₇₅As (at As82, which was bonded to four Ga)", "note": "In HSE06's charge −2 and −3 a neighbouring Ga has moved into the vacant site and left its own, which makes another defect. So a level between such a charge and another joins two different defects. A cell of twice the area moves HSE06's energy of charge −2 by +0.25 eV and −3 by +0.22 eV, so the values aren't converged to better than that.", "HSE06": 3.24, "HISS": 3.27, "r²SCAN": 3.65}, {"member": "0.7 Å into the GaAs from interface 1, the (001) interface of GaAs under Al₀.₂₅Ga₀.₇₅As (at As97, which was bonded to four Ga)", "note": "In HSE06's charge −2 and −3 a neighbouring Ga has moved into the vacant site and left its own, which makes another defect. So a level between such a charge and another joins two different defects. A cell of twice the area moves HSE06's energy of charge −2 by +0.24 eV and −3 by +0.21 eV, so the values aren't converged to better than that.", "HSE06": 3.26, "HISS": 3.28, "r²SCAN": 3.67}, {"member": "2.1 Å into the Al₀.₂₅Ga₀.₇₅As from interface 1, the (001) interface of GaAs under Al₀.₂₅Ga₀.₇₅As (at As114, which was bonded to three Ga and one Al)", "note": "A cell of twice the area moves HSE06's energy of charge −1 by +0.25 eV, −2 by +0.18 eV and −3 by +0.17 eV, so the values aren't converged to better than that.", "HSE06": 3.45, "HISS": 3.47, "r²SCAN": 3.86}, {"member": "5.0 Å into the Al₀.₂₅Ga₀.₇₅As from interface 1, the (001) interface of GaAs under Al₀.₂₅Ga₀.₇₅As (at As129, which was bonded to three Ga and one Al)", "note": "In HSE06's charge −3 a neighbouring Ga has moved into the vacant site and left its own, which makes another defect. So a level between such a charge and another joins two different defects. In charge −2 the atoms ended in different forms in HSE06 and r²SCAN, so part of their difference is one of structure. A cell of twice the area moves HSE06's energy of charge −3 by +0.20 eV, so the values aren't converged to better than that.", "HSE06": 3.45, "HISS": 3.46, "r²SCAN": 3.85}, {"member": "7.8 Å into the Al₀.₂₅Ga₀.₇₅As from interface 2, the (001) interface of Al₀.₂₅Ga₀.₇₅As under GaAs (at As146, which was bonded to three Ga and one Al)", "note": "Its own record counts from the other face of GaAs, whose edge differs by +0.01 eV in HSE06. In charge −1 the atoms ended in different forms in HSE06 and r²SCAN, so part of their difference is one of structure. A cell of twice the area moves HSE06's energy of charge −2 by +0.17 eV and −3 by +0.16 eV, so the values aren't converged to better than that.", "HSE06": 3.47, "HISS": 3.49, "r²SCAN": 3.89}], "agreement": {"margin": 0.05, "all methods": {"on_each_member's_sign": {"agree": 7, "disagree": 0}, "on_each_pair's_order": {"agree": 12, "disagree": 0, "too_close_to_tell": 9}}, "HISS against HSE06": {"on_each_member's_sign": {"agree": 7, "disagree": 0}, "on_each_pair's_order": {"agree": 12, "disagree": 0, "too_close_to_tell": 9}, "mean_difference": 0.0257, "mean_absolute_difference_as_percent_of_the_mean_size": 0.8, "mean_absolute_difference_in_changes_between_members_as_percent_of_their_mean_size": 10.2}, "r²SCAN against HSE06": {"on_each_member's_sign": {"agree": 7, "disagree": 0}, "on_each_pair's_order": {"agree": 12, "disagree": 0, "too_close_to_tell": 9}, "mean_difference": 0.413, "mean_absolute_difference_as_percent_of_the_mean_size": 12.4, "mean_absolute_difference_in_changes_between_members_as_percent_of_their_mean_size": 6.6}}}, {"quantity": "the formation energy of charge +1, in eV, with atoms exchanged with their elements and the Fermi level at the valence edge of GaAs", "methods_and_checks": ["Plane-wave PAW DFT, with waves that fade out about a cutoff of 510 eV and end at 561, the one k-point (¼, ¼, ¼) and 0.01 eV of Gaussian smearing. The meta-GGA r²SCAN and the screened hybrid HSE06 each relaxed all the atoms, at a fixed lattice. Each cell is a periodic stack of 200 to 350 atoms or so, and a charge's images are corrected for in a model of layered dielectrics. Each charge has the lowest form that a search found near that site with the charge kept at the defect. Where a level lies outside the stack's gap, one of its charges is only metastable, and may lie several eV over a form that gives its carrier to the bands. A layer's band edges are calculated apart, in the same functional on a k-mesh, and lined up by the potential at its inner atoms. They are the bulk material's, and lack a thin layer's confinement, though a monolayer's are those of the lone sheet. A crystal's have r²SCAN's shift from spin–orbit coupling, which nothing else has, and a glass's lie in the tails of its bands. Against 10 measured levels of dangling bonds at Si and SiC under SiO₂, HSE06 was 0.58 eV off on average (28% of the gap). That failed our check, as it did no better between like cases than predicting no change. On Si its +1/0 levels were on average 0.31 eV too low (28%), and its 0/−1 levels 0.13 eV too high (12%). On SiC those of a C adatom over a second-layer C, which may not be the measured centre, were 2.01 eV too high (62%). Against 46 measured levels of main-group defects in bulk crystals, placed in the middle of such stacks' channels, HSE06 gave a value for 43, and was 0.13 eV off on average (7% of the gap). That missed our marks, but beat predicting no change between like cases. Against 24 measured levels of transition metals placed likewise, HSE06 was 0.18 eV off on average (13% of the gap). That passed our check. Against 7 measured valence offsets of heterojunctions, HSE06 was 0.12 eV off on average (23% of their size). That missed our marks, but beat predicting no change between like cases. HSE06's isotropic hyperfine couplings were a median of 22% from 9 measured ones. That missed our marks, but beat predicting no change between like cases."], "members": [{"member": "9.2 Å into the GaAs from interface 1, the (001) interface of GaAs under Al₀.₂₅Ga₀.₇₅As (at As49, which was bonded to four Ga)", "note": "In HSE06's charge −2 and −3 a neighbouring Ga has moved into the vacant site and left its own, which makes another defect. So a level between such a charge and another joins two different defects. A cell of twice the area moves HSE06's energy of charge −2 by +0.25 eV and −3 by +0.22 eV, so the values aren't converged to better than that.", "HSE06": 3.01, "HISS": 3.34, "r²SCAN": 3.25}, {"member": "6.4 Å into the GaAs from interface 1, the (001) interface of GaAs under Al₀.₂₅Ga₀.₇₅As (at As65, which was bonded to four Ga)", "note": "In HSE06's charge −2 and −3 a neighbouring Ga has moved into the vacant site and left its own, which makes another defect. So a level between such a charge and another joins two different defects. In charge 0 the atoms ended in different forms in HSE06 and r²SCAN, so part of their difference is one of structure. A cell of twice the area moves HSE06's energy of charge −2 by +0.25 eV and −3 by +0.22 eV, so the values aren't converged to better than that.", "HSE06": 3.01, "HISS": 3.34, "r²SCAN": 3.25}, {"member": "3.5 Å into the GaAs from interface 1, the (001) interface of GaAs under Al₀.₂₅Ga₀.₇₅As (at As82, which was bonded to four Ga)", "note": "In HSE06's charge −2 and −3 a neighbouring Ga has moved into the vacant site and left its own, which makes another defect. So a level between such a charge and another joins two different defects. A cell of twice the area moves HSE06's energy of charge −2 by +0.25 eV and −3 by +0.22 eV, so the values aren't converged to better than that.", "HSE06": 3.01, "HISS": 3.34, "r²SCAN": 3.25}, {"member": "0.7 Å into the GaAs from interface 1, the (001) interface of GaAs under Al₀.₂₅Ga₀.₇₅As (at As97, which was bonded to four Ga)", "note": "In HSE06's charge −2 and −3 a neighbouring Ga has moved into the vacant site and left its own, which makes another defect. So a level between such a charge and another joins two different defects. A cell of twice the area moves HSE06's energy of charge −2 by +0.24 eV and −3 by +0.21 eV, so the values aren't converged to better than that.", "HSE06": 3.02, "HISS": 3.34, "r²SCAN": 3.27}, {"member": "2.1 Å into the Al₀.₂₅Ga₀.₇₅As from interface 1, the (001) interface of GaAs under Al₀.₂₅Ga₀.₇₅As (at As114, which was bonded to three Ga and one Al)", "note": "A cell of twice the area moves HSE06's energy of charge −1 by +0.25 eV, −2 by +0.18 eV and −3 by +0.17 eV, so the values aren't converged to better than that.", "HSE06": 3.15, "HISS": 3.47, "r²SCAN": 3.41}, {"member": "5.0 Å into the Al₀.₂₅Ga₀.₇₅As from interface 1, the (001) interface of GaAs under Al₀.₂₅Ga₀.₇₅As (at As129, which was bonded to three Ga and one Al)", "note": "In HSE06's charge −3 a neighbouring Ga has moved into the vacant site and left its own, which makes another defect. So a level between such a charge and another joins two different defects. In charge −2 the atoms ended in different forms in HSE06 and r²SCAN, so part of their difference is one of structure. A cell of twice the area moves HSE06's energy of charge −3 by +0.20 eV, so the values aren't converged to better than that.", "HSE06": 3.11, "HISS": 3.42, "r²SCAN": 3.37}, {"member": "7.8 Å into the Al₀.₂₅Ga₀.₇₅As from interface 2, the (001) interface of Al₀.₂₅Ga₀.₇₅As under GaAs (at As146, which was bonded to three Ga and one Al)", "note": "Its own record counts from the other face of GaAs, whose edge differs by +0.01 eV in HSE06. In charge −1 the atoms ended in different forms in HSE06 and r²SCAN, so part of their difference is one of structure. A cell of twice the area moves HSE06's energy of charge −2 by +0.17 eV and −3 by +0.16 eV, so the values aren't converged to better than that.", "HSE06": 3.16, "HISS": 3.47, "r²SCAN": 3.42}], "agreement": {"margin": 0.05, "all methods": {"on_each_member's_sign": {"agree": 7, "disagree": 0}, "on_each_pair's_order": {"agree": 12, "disagree": 0, "too_close_to_tell": 9}}, "HISS against HSE06": {"on_each_member's_sign": {"agree": 7, "disagree": 0}, "on_each_pair's_order": {"agree": 12, "disagree": 0, "too_close_to_tell": 9}, "mean_difference": 0.321, "mean_absolute_difference_as_percent_of_the_mean_size": 10.5, "mean_absolute_difference_in_changes_between_members_as_percent_of_their_mean_size": 13.3}, "r²SCAN against HSE06": {"on_each_member's_sign": {"agree": 7, "disagree": 0}, "on_each_pair's_order": {"agree": 12, "disagree": 0, "too_close_to_tell": 9}, "mean_difference": 0.25, "mean_absolute_difference_as_percent_of_the_mean_size": 8.2, "mean_absolute_difference_in_changes_between_members_as_percent_of_their_mean_size": 14.5}}}, {"quantity": "the formation energy of charge 0, in eV, with atoms exchanged with their elements", "methods_and_checks": ["Plane-wave PAW DFT, with waves that fade out about a cutoff of 510 eV and end at 561, the one k-point (¼, ¼, ¼) and 0.01 eV of Gaussian smearing. The meta-GGA r²SCAN and the screened hybrid HSE06 each relaxed all the atoms, at a fixed lattice. Each cell is a periodic stack of 200 to 350 atoms or so, and a charge's images are corrected for in a model of layered dielectrics. Each charge has the lowest form that a search found near that site with the charge kept at the defect. Where a level lies outside the stack's gap, one of its charges is only metastable, and may lie several eV over a form that gives its carrier to the bands. A layer's band edges are calculated apart, in the same functional on a k-mesh, and lined up by the potential at its inner atoms. They are the bulk material's, and lack a thin layer's confinement, though a monolayer's are those of the lone sheet. A crystal's have r²SCAN's shift from spin–orbit coupling, which nothing else has, and a glass's lie in the tails of its bands. Against 10 measured levels of dangling bonds at Si and SiC under SiO₂, HSE06 was 0.58 eV off on average (28% of the gap). That failed our check, as it did no better between like cases than predicting no change. On Si its +1/0 levels were on average 0.31 eV too low (28%), and its 0/−1 levels 0.13 eV too high (12%). On SiC those of a C adatom over a second-layer C, which may not be the measured centre, were 2.01 eV too high (62%). Against 46 measured levels of main-group defects in bulk crystals, placed in the middle of such stacks' channels, HSE06 gave a value for 43, and was 0.13 eV off on average (7% of the gap). That missed our marks, but beat predicting no change between like cases. Against 24 measured levels of transition metals placed likewise, HSE06 was 0.18 eV off on average (13% of the gap). That passed our check. Against 7 measured valence offsets of heterojunctions, HSE06 was 0.12 eV off on average (23% of their size). That missed our marks, but beat predicting no change between like cases. HSE06's isotropic hyperfine couplings were a median of 22% from 9 measured ones. That missed our marks, but beat predicting no change between like cases."], "members": [{"member": "9.2 Å into the GaAs from interface 1, the (001) interface of GaAs under Al₀.₂₅Ga₀.₇₅As (at As49, which was bonded to four Ga)", "note": "In HSE06's charge −2 and −3 a neighbouring Ga has moved into the vacant site and left its own, which makes another defect. So a level between such a charge and another joins two different defects. A cell of twice the area moves HSE06's energy of charge −2 by +0.25 eV and −3 by +0.22 eV, so the values aren't converged to better than that.", "HSE06": 3.76, "HISS": 4.35, "r²SCAN": 3.74}, {"member": "6.4 Å into the GaAs from interface 1, the (001) interface of GaAs under Al₀.₂₅Ga₀.₇₅As (at As65, which was bonded to four Ga)", "note": "In HSE06's charge −2 and −3 a neighbouring Ga has moved into the vacant site and left its own, which makes another defect. So a level between such a charge and another joins two different defects. In charge 0 the atoms ended in different forms in HSE06 and r²SCAN, so part of their difference is one of structure. A cell of twice the area moves HSE06's energy of charge −2 by +0.25 eV and −3 by +0.22 eV, so the values aren't converged to better than that.", "HSE06": 3.76, "HISS": 4.34, "r²SCAN": 3.74}, {"member": "3.5 Å into the GaAs from interface 1, the (001) interface of GaAs under Al₀.₂₅Ga₀.₇₅As (at As82, which was bonded to four Ga)", "note": "In HSE06's charge −2 and −3 a neighbouring Ga has moved into the vacant site and left its own, which makes another defect. So a level between such a charge and another joins two different defects. A cell of twice the area moves HSE06's energy of charge −2 by +0.25 eV and −3 by +0.22 eV, so the values aren't converged to better than that.", "HSE06": 3.76, "HISS": 4.34, "r²SCAN": 3.74}, {"member": "0.7 Å into the GaAs from interface 1, the (001) interface of GaAs under Al₀.₂₅Ga₀.₇₅As (at As97, which was bonded to four Ga)", "note": "In HSE06's charge −2 and −3 a neighbouring Ga has moved into the vacant site and left its own, which makes another defect. So a level between such a charge and another joins two different defects. A cell of twice the area moves HSE06's energy of charge −2 by +0.24 eV and −3 by +0.21 eV, so the values aren't converged to better than that.", "HSE06": 3.76, "HISS": 4.34, "r²SCAN": 3.75}, {"member": "2.1 Å into the Al₀.₂₅Ga₀.₇₅As from interface 1, the (001) interface of GaAs under Al₀.₂₅Ga₀.₇₅As (at As114, which was bonded to three Ga and one Al)", "note": "A cell of twice the area moves HSE06's energy of charge −1 by +0.25 eV, −2 by +0.18 eV and −3 by +0.17 eV, so the values aren't converged to better than that.", "HSE06": 3.83, "HISS": 4.42, "r²SCAN": 3.82}, {"member": "5.0 Å into the Al₀.₂₅Ga₀.₇₅As from interface 1, the (001) interface of GaAs under Al₀.₂₅Ga₀.₇₅As (at As129, which was bonded to three Ga and one Al)", "note": "In HSE06's charge −3 a neighbouring Ga has moved into the vacant site and left its own, which makes another defect. So a level between such a charge and another joins two different defects. In charge −2 the atoms ended in different forms in HSE06 and r²SCAN, so part of their difference is one of structure. A cell of twice the area moves HSE06's energy of charge −3 by +0.20 eV, so the values aren't converged to better than that.", "HSE06": 3.86, "HISS": 4.41, "r²SCAN": 3.85}, {"member": "7.8 Å into the Al₀.₂₅Ga₀.₇₅As from interface 2, the (001) interface of Al₀.₂₅Ga₀.₇₅As under GaAs (at As146, which was bonded to three Ga and one Al)", "note": "Its own record counts from the other face of GaAs, whose edge differs by +0.01 eV in HSE06. In charge −1 the atoms ended in different forms in HSE06 and r²SCAN, so part of their difference is one of structure. A cell of twice the area moves HSE06's energy of charge −2 by +0.17 eV and −3 by +0.16 eV, so the values aren't converged to better than that.", "HSE06": 3.84, "HISS": 4.42, "r²SCAN": 3.83}], "agreement": {"margin": 0.05, "all methods": {"on_each_member's_sign": {"agree": 7, "disagree": 0}, "on_each_pair's_order": {"agree": 12, "disagree": 0, "too_close_to_tell": 9}}, "HISS against HSE06": {"on_each_member's_sign": {"agree": 7, "disagree": 0}, "on_each_pair's_order": {"agree": 12, "disagree": 0, "too_close_to_tell": 9}, "mean_difference": 0.579, "mean_absolute_difference_as_percent_of_the_mean_size": 15.2, "mean_absolute_difference_in_changes_between_members_as_percent_of_their_mean_size": 26.4}, "r²SCAN against HSE06": {"on_each_member's_sign": {"agree": 7, "disagree": 0}, "on_each_pair's_order": {"agree": 12, "disagree": 0, "too_close_to_tell": 9}, "mean_difference": -0.0143, "mean_absolute_difference_as_percent_of_the_mean_size": 0.4, "mean_absolute_difference_in_changes_between_members_as_percent_of_their_mean_size": 11.3}}}, {"quantity": "the formation energy of charge −1, in eV, with atoms exchanged with their elements and the Fermi level at the valence edge of GaAs", "methods_and_checks": ["Plane-wave PAW DFT, with waves that fade out about a cutoff of 510 eV and end at 561, the one k-point (¼, ¼, ¼) and 0.01 eV of Gaussian smearing. The meta-GGA r²SCAN and the screened hybrid HSE06 each relaxed all the atoms, at a fixed lattice. Each cell is a periodic stack of 200 to 350 atoms or so, and a charge's images are corrected for in a model of layered dielectrics. Each charge has the lowest form that a search found near that site with the charge kept at the defect. Where a level lies outside the stack's gap, one of its charges is only metastable, and may lie several eV over a form that gives its carrier to the bands. A layer's band edges are calculated apart, in the same functional on a k-mesh, and lined up by the potential at its inner atoms. They are the bulk material's, and lack a thin layer's confinement, though a monolayer's are those of the lone sheet. A crystal's have r²SCAN's shift from spin–orbit coupling, which nothing else has, and a glass's lie in the tails of its bands. Against 10 measured levels of dangling bonds at Si and SiC under SiO₂, HSE06 was 0.58 eV off on average (28% of the gap). That failed our check, as it did no better between like cases than predicting no change. On Si its +1/0 levels were on average 0.31 eV too low (28%), and its 0/−1 levels 0.13 eV too high (12%). On SiC those of a C adatom over a second-layer C, which may not be the measured centre, were 2.01 eV too high (62%). Against 46 measured levels of main-group defects in bulk crystals, placed in the middle of such stacks' channels, HSE06 gave a value for 43, and was 0.13 eV off on average (7% of the gap). That missed our marks, but beat predicting no change between like cases. Against 24 measured levels of transition metals placed likewise, HSE06 was 0.18 eV off on average (13% of the gap). That passed our check. Against 7 measured valence offsets of heterojunctions, HSE06 was 0.12 eV off on average (23% of their size). That missed our marks, but beat predicting no change between like cases. HSE06's isotropic hyperfine couplings were a median of 22% from 9 measured ones. That missed our marks, but beat predicting no change between like cases."], "members": [{"member": "9.2 Å into the GaAs from interface 1, the (001) interface of GaAs under Al₀.₂₅Ga₀.₇₅As (at As49, which was bonded to four Ga)", "note": "In HSE06's charge −2 and −3 a neighbouring Ga has moved into the vacant site and left its own, which makes another defect. So a level between such a charge and another joins two different defects. A cell of twice the area moves HSE06's energy of charge −2 by +0.25 eV and −3 by +0.22 eV, so the values aren't converged to better than that.", "HSE06": 4.36, "HISS": 5.26, "r²SCAN": 4.15}, {"member": "6.4 Å into the GaAs from interface 1, the (001) interface of GaAs under Al₀.₂₅Ga₀.₇₅As (at As65, which was bonded to four Ga)", "note": "In HSE06's charge −2 and −3 a neighbouring Ga has moved into the vacant site and left its own, which makes another defect. So a level between such a charge and another joins two different defects. In charge 0 the atoms ended in different forms in HSE06 and r²SCAN, so part of their difference is one of structure. A cell of twice the area moves HSE06's energy of charge −2 by +0.25 eV and −3 by +0.22 eV, so the values aren't converged to better than that.", "HSE06": 4.36, "HISS": 5.26, "r²SCAN": 4.15}, {"member": "3.5 Å into the GaAs from interface 1, the (001) interface of GaAs under Al₀.₂₅Ga₀.₇₅As (at As82, which was bonded to four Ga)", "note": "In HSE06's charge −2 and −3 a neighbouring Ga has moved into the vacant site and left its own, which makes another defect. So a level between such a charge and another joins two different defects. A cell of twice the area moves HSE06's energy of charge −2 by +0.25 eV and −3 by +0.22 eV, so the values aren't converged to better than that.", "HSE06": 4.36, "HISS": 5.26, "r²SCAN": 4.16}, {"member": "0.7 Å into the GaAs from interface 1, the (001) interface of GaAs under Al₀.₂₅Ga₀.₇₅As (at As97, which was bonded to four Ga)", "note": "In HSE06's charge −2 and −3 a neighbouring Ga has moved into the vacant site and left its own, which makes another defect. So a level between such a charge and another joins two different defects. A cell of twice the area moves HSE06's energy of charge −2 by +0.24 eV and −3 by +0.21 eV, so the values aren't converged to better than that.", "HSE06": 4.36, "HISS": 5.26, "r²SCAN": 4.16}, {"member": "2.1 Å into the Al₀.₂₅Ga₀.₇₅As from interface 1, the (001) interface of GaAs under Al₀.₂₅Ga₀.₇₅As (at As114, which was bonded to three Ga and one Al)", "note": "A cell of twice the area moves HSE06's energy of charge −1 by +0.25 eV, −2 by +0.18 eV and −3 by +0.17 eV, so the values aren't converged to better than that.", "HSE06": 4.45, "HISS": 5.29, "r²SCAN": 4.23}, {"member": "5.0 Å into the Al₀.₂₅Ga₀.₇₅As from interface 1, the (001) interface of GaAs under Al₀.₂₅Ga₀.₇₅As (at As129, which was bonded to three Ga and one Al)", "note": "In HSE06's charge −3 a neighbouring Ga has moved into the vacant site and left its own, which makes another defect. So a level between such a charge and another joins two different defects. In charge −2 the atoms ended in different forms in HSE06 and r²SCAN, so part of their difference is one of structure. A cell of twice the area moves HSE06's energy of charge −3 by +0.20 eV, so the values aren't converged to better than that.", "HSE06": 4.49, "HISS": 5.38, "r²SCAN": 4.32}, {"member": "7.8 Å into the Al₀.₂₅Ga₀.₇₅As from interface 2, the (001) interface of Al₀.₂₅Ga₀.₇₅As under GaAs (at As146, which was bonded to three Ga and one Al)", "note": "Its own record counts from the other face of GaAs, whose edge differs by +0.01 eV in HSE06. In charge −1 the atoms ended in different forms in HSE06 and r²SCAN, so part of their difference is one of structure. A cell of twice the area moves HSE06's energy of charge −2 by +0.17 eV and −3 by +0.16 eV, so the values aren't converged to better than that.", "HSE06": 4.47, "HISS": 5.36, "r²SCAN": 4.25}], "agreement": {"margin": 0.05, "all methods": {"on_each_member's_sign": {"agree": 7, "disagree": 0}, "on_each_pair's_order": {"agree": 8, "disagree": 0, "too_close_to_tell": 13}}, "HISS against HSE06": {"on_each_member's_sign": {"agree": 7, "disagree": 0}, "on_each_pair's_order": {"agree": 8, "disagree": 0, "too_close_to_tell": 13}, "mean_difference": 0.889, "mean_absolute_difference_as_percent_of_the_mean_size": 20.2, "mean_absolute_difference_in_changes_between_members_as_percent_of_their_mean_size": 30.0}, "r²SCAN against HSE06": {"on_each_member's_sign": {"agree": 7, "disagree": 0}, "on_each_pair's_order": {"agree": 12, "disagree": 0, "too_close_to_tell": 9}, "mean_difference": -0.204, "mean_absolute_difference_as_percent_of_the_mean_size": 4.6, "mean_absolute_difference_in_changes_between_members_as_percent_of_their_mean_size": 28.6}}}, {"quantity": "the formation energy of charge −2, in eV, with atoms exchanged with their elements and the Fermi level at the valence edge of GaAs", "methods_and_checks": ["Plane-wave PAW DFT, with waves that fade out about a cutoff of 510 eV and end at 561, the one k-point (¼, ¼, ¼) and 0.01 eV of Gaussian smearing. The meta-GGA r²SCAN and the screened hybrid HSE06 each relaxed all the atoms, at a fixed lattice. Each cell is a periodic stack of 200 to 350 atoms or so, and a charge's images are corrected for in a model of layered dielectrics. Each charge has the lowest form that a search found near that site with the charge kept at the defect. Where a level lies outside the stack's gap, one of its charges is only metastable, and may lie several eV over a form that gives its carrier to the bands. A layer's band edges are calculated apart, in the same functional on a k-mesh, and lined up by the potential at its inner atoms. They are the bulk material's, and lack a thin layer's confinement, though a monolayer's are those of the lone sheet. A crystal's have r²SCAN's shift from spin–orbit coupling, which nothing else has, and a glass's lie in the tails of its bands. Against 10 measured levels of dangling bonds at Si and SiC under SiO₂, HSE06 was 0.58 eV off on average (28% of the gap). That failed our check, as it did no better between like cases than predicting no change. On Si its +1/0 levels were on average 0.31 eV too low (28%), and its 0/−1 levels 0.13 eV too high (12%). On SiC those of a C adatom over a second-layer C, which may not be the measured centre, were 2.01 eV too high (62%). Against 46 measured levels of main-group defects in bulk crystals, placed in the middle of such stacks' channels, HSE06 gave a value for 43, and was 0.13 eV off on average (7% of the gap). That missed our marks, but beat predicting no change between like cases. Against 24 measured levels of transition metals placed likewise, HSE06 was 0.18 eV off on average (13% of the gap). That passed our check. Against 7 measured valence offsets of heterojunctions, HSE06 was 0.12 eV off on average (23% of their size). That missed our marks, but beat predicting no change between like cases. HSE06's isotropic hyperfine couplings were a median of 22% from 9 measured ones. That missed our marks, but beat predicting no change between like cases."], "members": [{"member": "9.2 Å into the GaAs from interface 1, the (001) interface of GaAs under Al₀.₂₅Ga₀.₇₅As (at As49, which was bonded to four Ga)", "note": "In HSE06's charge −2 and −3 a neighbouring Ga has moved into the vacant site and left its own, which makes another defect. So a level between such a charge and another joins two different defects. A cell of twice the area moves HSE06's energy of charge −2 by +0.25 eV and −3 by +0.22 eV, so the values aren't converged to better than that.", "HSE06": 5.54, "HISS": 6.52, "r²SCAN": 4.9}, {"member": "6.4 Å into the GaAs from interface 1, the (001) interface of GaAs under Al₀.₂₅Ga₀.₇₅As (at As65, which was bonded to four Ga)", "note": "In HSE06's charge −2 and −3 a neighbouring Ga has moved into the vacant site and left its own, which makes another defect. So a level between such a charge and another joins two different defects. In charge 0 the atoms ended in different forms in HSE06 and r²SCAN, so part of their difference is one of structure. A cell of twice the area moves HSE06's energy of charge −2 by +0.25 eV and −3 by +0.22 eV, so the values aren't converged to better than that.", "HSE06": 5.54, "HISS": 6.52, "r²SCAN": 4.9}, {"member": "3.5 Å into the GaAs from interface 1, the (001) interface of GaAs under Al₀.₂₅Ga₀.₇₅As (at As82, which was bonded to four Ga)", "note": "In HSE06's charge −2 and −3 a neighbouring Ga has moved into the vacant site and left its own, which makes another defect. So a level between such a charge and another joins two different defects. A cell of twice the area moves HSE06's energy of charge −2 by +0.25 eV and −3 by +0.22 eV, so the values aren't converged to better than that.", "HSE06": 5.54, "HISS": 6.53, "r²SCAN": 4.9}, {"member": "0.7 Å into the GaAs from interface 1, the (001) interface of GaAs under Al₀.₂₅Ga₀.₇₅As (at As97, which was bonded to four Ga)", "note": "In HSE06's charge −2 and −3 a neighbouring Ga has moved into the vacant site and left its own, which makes another defect. So a level between such a charge and another joins two different defects. A cell of twice the area moves HSE06's energy of charge −2 by +0.24 eV and −3 by +0.21 eV, so the values aren't converged to better than that.", "HSE06": 5.56, "HISS": 6.54, "r²SCAN": 4.92}, {"member": "2.1 Å into the Al₀.₂₅Ga₀.₇₅As from interface 1, the (001) interface of GaAs under Al₀.₂₅Ga₀.₇₅As (at As114, which was bonded to three Ga and one Al)", "note": "A cell of twice the area moves HSE06's energy of charge −1 by +0.25 eV, −2 by +0.18 eV and −3 by +0.17 eV, so the values aren't converged to better than that.", "HSE06": 5.6, "HISS": 6.71, "r²SCAN": 5.07}, {"member": "5.0 Å into the Al₀.₂₅Ga₀.₇₅As from interface 1, the (001) interface of GaAs under Al₀.₂₅Ga₀.₇₅As (at As129, which was bonded to three Ga and one Al)", "note": "In HSE06's charge −3 a neighbouring Ga has moved into the vacant site and left its own, which makes another defect. So a level between such a charge and another joins two different defects. In charge −2 the atoms ended in different forms in HSE06 and r²SCAN, so part of their difference is one of structure. A cell of twice the area moves HSE06's energy of charge −3 by +0.20 eV, so the values aren't converged to better than that.", "HSE06": 5.8, "HISS": 6.91, "r²SCAN": 5.22}, {"member": "7.8 Å into the Al₀.₂₅Ga₀.₇₅As from interface 2, the (001) interface of Al₀.₂₅Ga₀.₇₅As under GaAs (at As146, which was bonded to three Ga and one Al)", "note": "Its own record counts from the other face of GaAs, whose edge differs by +0.01 eV in HSE06. In charge −1 the atoms ended in different forms in HSE06 and r²SCAN, so part of their difference is one of structure. A cell of twice the area moves HSE06's energy of charge −2 by +0.17 eV and −3 by +0.16 eV, so the values aren't converged to better than that.", "HSE06": 5.62, "HISS": 6.72, "r²SCAN": 5.09}], "agreement": {"margin": 0.05, "all methods": {"on_each_member's_sign": {"agree": 7, "disagree": 0}, "on_each_pair's_order": {"agree": 13, "disagree": 0, "too_close_to_tell": 8}}, "HISS against HSE06": {"on_each_member's_sign": {"agree": 7, "disagree": 0}, "on_each_pair's_order": {"agree": 13, "disagree": 0, "too_close_to_tell": 8}, "mean_difference": 1.04, "mean_absolute_difference_as_percent_of_the_mean_size": 18.5, "mean_absolute_difference_in_changes_between_members_as_percent_of_their_mean_size": 77.0}, "r²SCAN against HSE06": {"on_each_member's_sign": {"agree": 7, "disagree": 0}, "on_each_pair's_order": {"agree": 13, "disagree": 0, "too_close_to_tell": 8}, "mean_difference": -0.6, "mean_absolute_difference_as_percent_of_the_mean_size": 10.7, "mean_absolute_difference_in_changes_between_members_as_percent_of_their_mean_size": 61.0}}}, {"quantity": "the formation energy of charge −3, in eV, with atoms exchanged with their elements and the Fermi level at the valence edge of GaAs", "methods_and_checks": ["Plane-wave PAW DFT, with waves that fade out about a cutoff of 510 eV and end at 561, the one k-point (¼, ¼, ¼) and 0.01 eV of Gaussian smearing. The meta-GGA r²SCAN and the screened hybrid HSE06 each relaxed all the atoms, at a fixed lattice. Each cell is a periodic stack of 200 to 350 atoms or so, and a charge's images are corrected for in a model of layered dielectrics. Each charge has the lowest form that a search found near that site with the charge kept at the defect. Where a level lies outside the stack's gap, one of its charges is only metastable, and may lie several eV over a form that gives its carrier to the bands. A layer's band edges are calculated apart, in the same functional on a k-mesh, and lined up by the potential at its inner atoms. They are the bulk material's, and lack a thin layer's confinement, though a monolayer's are those of the lone sheet. A crystal's have r²SCAN's shift from spin–orbit coupling, which nothing else has, and a glass's lie in the tails of its bands. Against 10 measured levels of dangling bonds at Si and SiC under SiO₂, HSE06 was 0.58 eV off on average (28% of the gap). That failed our check, as it did no better between like cases than predicting no change. On Si its +1/0 levels were on average 0.31 eV too low (28%), and its 0/−1 levels 0.13 eV too high (12%). On SiC those of a C adatom over a second-layer C, which may not be the measured centre, were 2.01 eV too high (62%). Against 46 measured levels of main-group defects in bulk crystals, placed in the middle of such stacks' channels, HSE06 gave a value for 43, and was 0.13 eV off on average (7% of the gap). That missed our marks, but beat predicting no change between like cases. Against 24 measured levels of transition metals placed likewise, HSE06 was 0.18 eV off on average (13% of the gap). That passed our check. Against 7 measured valence offsets of heterojunctions, HSE06 was 0.12 eV off on average (23% of their size). That missed our marks, but beat predicting no change between like cases. HSE06's isotropic hyperfine couplings were a median of 22% from 9 measured ones. That missed our marks, but beat predicting no change between like cases."], "members": [{"member": "9.2 Å into the GaAs from interface 1, the (001) interface of GaAs under Al₀.₂₅Ga₀.₇₅As (at As49, which was bonded to four Ga)", "note": "In HSE06's charge −2 and −3 a neighbouring Ga has moved into the vacant site and left its own, which makes another defect. So a level between such a charge and another joins two different defects. A cell of twice the area moves HSE06's energy of charge −2 by +0.25 eV and −3 by +0.22 eV, so the values aren't converged to better than that.", "HSE06": 6.26, "HISS": 7.34, "r²SCAN": 5.4}, {"member": "6.4 Å into the GaAs from interface 1, the (001) interface of GaAs under Al₀.₂₅Ga₀.₇₅As (at As65, which was bonded to four Ga)", "note": "In HSE06's charge −2 and −3 a neighbouring Ga has moved into the vacant site and left its own, which makes another defect. So a level between such a charge and another joins two different defects. In charge 0 the atoms ended in different forms in HSE06 and r²SCAN, so part of their difference is one of structure. A cell of twice the area moves HSE06's energy of charge −2 by +0.25 eV and −3 by +0.22 eV, so the values aren't converged to better than that.", "HSE06": 6.26, "HISS": 7.33, "r²SCAN": 5.4}, {"member": "3.5 Å into the GaAs from interface 1, the (001) interface of GaAs under Al₀.₂₅Ga₀.₇₅As (at As82, which was bonded to four Ga)", "note": "In HSE06's charge −2 and −3 a neighbouring Ga has moved into the vacant site and left its own, which makes another defect. So a level between such a charge and another joins two different defects. A cell of twice the area moves HSE06's energy of charge −2 by +0.25 eV and −3 by +0.22 eV, so the values aren't converged to better than that.", "HSE06": 6.26, "HISS": 7.34, "r²SCAN": 5.4}, {"member": "0.7 Å into the GaAs from interface 1, the (001) interface of GaAs under Al₀.₂₅Ga₀.₇₅As (at As97, which was bonded to four Ga)", "note": "In HSE06's charge −2 and −3 a neighbouring Ga has moved into the vacant site and left its own, which makes another defect. So a level between such a charge and another joins two different defects. A cell of twice the area moves HSE06's energy of charge −2 by +0.24 eV and −3 by +0.21 eV, so the values aren't converged to better than that.", "HSE06": 6.29, "HISS": 7.36, "r²SCAN": 5.44}, {"member": "2.1 Å into the Al₀.₂₅Ga₀.₇₅As from interface 1, the (001) interface of GaAs under Al₀.₂₅Ga₀.₇₅As (at As114, which was bonded to three Ga and one Al)", "note": "A cell of twice the area moves HSE06's energy of charge −1 by +0.25 eV, −2 by +0.18 eV and −3 by +0.17 eV, so the values aren't converged to better than that.", "HSE06": 6.67, "HISS": 8.0, "r²SCAN": 5.9}, {"member": "5.0 Å into the Al₀.₂₅Ga₀.₇₅As from interface 1, the (001) interface of GaAs under Al₀.₂₅Ga₀.₇₅As (at As129, which was bonded to three Ga and one Al)", "note": "In HSE06's charge −3 a neighbouring Ga has moved into the vacant site and left its own, which makes another defect. So a level between such a charge and another joins two different defects. In charge −2 the atoms ended in different forms in HSE06 and r²SCAN, so part of their difference is one of structure. A cell of twice the area moves HSE06's energy of charge −3 by +0.20 eV, so the values aren't converged to better than that.", "HSE06": 6.59, "HISS": 7.68, "r²SCAN": 5.77}, {"member": "7.8 Å into the Al₀.₂₅Ga₀.₇₅As from interface 2, the (001) interface of Al₀.₂₅Ga₀.₇₅As under GaAs (at As146, which was bonded to three Ga and one Al)", "note": "Its own record counts from the other face of GaAs, whose edge differs by +0.01 eV in HSE06. In charge −1 the atoms ended in different forms in HSE06 and r²SCAN, so part of their difference is one of structure. A cell of twice the area moves HSE06's energy of charge −2 by +0.17 eV and −3 by +0.16 eV, so the values aren't converged to better than that.", "HSE06": 6.71, "HISS": 8.03, "r²SCAN": 5.93}], "agreement": {"margin": 0.05, "all methods": {"on_each_member's_sign": {"agree": 7, "disagree": 0}, "on_each_pair's_order": {"agree": 14, "disagree": 0, "too_close_to_tell": 7}}, "HISS against HSE06": {"on_each_member's_sign": {"agree": 7, "disagree": 0}, "on_each_pair's_order": {"agree": 14, "disagree": 0, "too_close_to_tell": 7}, "mean_difference": 1.15, "mean_absolute_difference_as_percent_of_the_mean_size": 17.9, "mean_absolute_difference_in_changes_between_members_as_percent_of_their_mean_size": 51.6}, "r²SCAN against HSE06": {"on_each_member's_sign": {"agree": 7, "disagree": 0}, "on_each_pair's_order": {"agree": 14, "disagree": 0, "too_close_to_tell": 7}, "mean_difference": -0.829, "mean_absolute_difference_as_percent_of_the_mean_size": 12.9, "mean_absolute_difference_in_changes_between_members_as_percent_of_their_mean_size": 18.8}}}]}